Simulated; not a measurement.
{"material": "Ag in Ni at 700 K", "family": "solutes at the grain boundaries of a chip's metals", "design": {"metal": "Ni", "solute": "Ag", "kelvin": 700}, "subject": "A solute's segregation to high-angle grain boundaries of a metal", "method": "The DFT code: r²SCAN with PAW at 420 eV and Gaussian smearing of 0.2 eV, extrapolated to none, with spin where the host is Ni, and a starting spin on solutes that may keep one. One solute lies in a cube of 108 atoms, or at one of three high-angle boundaries in a periodic bicrystal of 88 to 100. The learned potential PET-OMat (or PET-MAD, for O and F in Ni) picks up to four sites at each, and DFT relaxes them. The boundaries' widths, the harmonic vibrations and the thermal expansion come from such a potential. White and Coghlan's isotherm combines the sites. Each energy is corrected, from DFT's stress, for the strain that the cell would release if the grain could swell or the boundary widen. The boundary's stiffness is the potential's.", "check_against_measurements": {"summary": "Fourteen pairs, eleven in Cu or Ni and one each in Al, Pt and Nb, were compared with tracer diffusion, Auger spectra, microanalysis and boundary energies (among them Divinski and co-workers' on Ag, Bi, Ge and Ni in Cu), whose methods can differ by 0.3 eV, and by 0.9 for Fe in Cu. The change between two solutes, which was tested only in Cu and Ni, was 0.28 eV off, against 0.46 for predicting no change (in Cu alone, 0.27 against 0.34), with 17 of 18 large changes in the right direction, and our values were on average 0.2 eV too strong, and up to 0.5, or 0.7 for Co in Nb, a metal that isn't offered because one of our boundaries in it is unsound. The measured values were about 0.6 of ours, so the error grows with the strength, and none stronger than −1.1 eV was checked outside Fe. In Fe, which isn't offered, ten pairs did worse than predicting no change (0.55 against 0.35). Six more pairs, whose measurements are probably only bounds, came out 0.2 to 0.7 eV stronger than those, and nothing checks a solute in Ag, the deepest site or the added volume. The clean boundaries' energies, which the reports print, failed a check against hot metals (0.92 J/m² in Cu, against 0.63).", "properties": {"free energy of segregation to the boundaries": {"bar": "missed, with an error in a change of 0.28 eV on the fourteen pairs that we picked after seeing the measurements and before calculating, which is just at the bar and beats the 0.46 of predicting no change, and of 0.47 eV, with 12 of 18 large changes in the right direction, under the rules as first written, where predicting no change gives 0.39", "least_change_taken_as_resolved": "0.55 eV"}}, "failed": {"a clean boundary's energy": "an error in a change of 0.60 in the logarithm, against a bar of 0.30 and 0.50 for predicting no change"}}, "limits": "Three ordered boundaries stand for a polycrystal's. The sites fill independently, so solutes neither attract nor repel one another, beyond their own images 7 to 10 Å away. Whether the solute would dissolve or precipitate isn't tested. A site is set aside if the boundary rebuilds around it and stays so without the solute. In the small cell one grain can slide about 1 Å towards a solute. Such sites are kept, and their number is rough. A solute with no preference comes out near −0.05 eV, since the sites that are counted can make several monolayers. A solute with spin starts from one state in each cell, and no lower one is sought. In test cells of non-magnetic metals, of which only Cu's had a grain boundary, other starts lowered none by more than 0.13 eV, except Co in Au (0.7 eV).", "values": [{"property": "volume that one dissolved atom adds", "value": 6.729, "unit": "Å³"}, {"property": "free energy of segregation to the boundaries", "value": -0.615, "unit": "eV"}, {"property": "segregation energy at the deepest site that was calculated", "value": -0.917, "unit": "eV"}], "free_energy_of_segregation_eV_by_kelvin": {"400": -0.641, "500": -0.633, "600": -0.625, "700": -0.615, "800": -0.606, "900": -0.597}, "report": "Ni is fcc here, with a = 3.478 Å and a bulk modulus of 220 GPa, and is ferromagnetic, with 0.80 µB an atom.\nIn the grain, Ag (in place of one Ni, 12 neighbours at 2.53 Å and the next at 3.47) changes the volume by +6.73 Å³, or +64% of one Ni atom's. The learned potential PET-OMat relaxed that cell, and r²SCAN relaxed it further.\nThe energy to move one Ag from the grain to each site, without vibrations, so that a negative one attracts it. The learned potential PET-OMat picked and first relaxed these sites, and r²SCAN in the DFT code relaxed them further wherever its forces asked for that. A site's number names a place in that clean boundary, and is the same for every solute in this metal. Its count can take in other sites that are nearly alike.\n  Σ5(210) tilt, clean 1.42 J/m² at 0 K:\n    -0.92 eV, counted as 7.4 sites/nm² (in place of one Ni, 0.0 Å from site 3, 12 neighbours at 2.61–2.66 Å and the next at 3.48)\n    -0.61 eV, counted as 7.4 sites/nm² (in place of one Ni, 0.3 Å from site 2, 15 neighbours at 2.48–3.23 Å and the next at 3.49)\n    -0.56 eV, counted as 7.4 sites/nm² (in place of one Ni, 0.3 Å from site 2, 11 neighbours at 2.49–2.81 Å and the next at 3.03)\n  Σ9(221) tilt, clean 1.30 J/m² at 0 K:\n    -0.40 eV, counted as 11.0 sites/nm² (in place of one Ni, 0.2 Å from site 2, with like sites only 2.46 Å apart, 11 neighbours at 2.38–2.76 Å and the next at 3.22)\n    -0.38 eV, counted as 11.0 sites/nm² (in place of one Ni, 0.2 Å from site 3, with like sites only 2.46 Å apart, 12 neighbours at 2.50–2.84 Å and the next at 3.22)\n    -0.21 eV, counted as 11.0 sites/nm² (in place of one Ni, 0.1 Å from site 4, with like sites only 2.46 Å apart, 11 neighbours at 2.48–2.64 Å and the next at 3.30)\n  Σ5(100) twist, clean 1.24 J/m² at 0 K:\n    -0.77 eV, counted as 6.6 sites/nm² (in place of one Ni, 0.0 Å from site 2, 12 neighbours at 2.59–2.63 Å and the next at 3.42)\n    Sites set aside, since the metal stayed rebuilt in the potential once the solute was gone: 1.\nTo the three boundaries together, at 700 K and a quarter of a monolayer, the free energy of segregation is -0.62 eV. It would be -0.64 without the vibrations and thermal expansion, which are the learned potential's, on the structures that it relaxed.", "cells": [{"cell": "clean grain", "dft_version": "0.2.0", "k_mesh": [6, 6, 6], "energy_eV": -631290.782181443, "stress_GPa": [[-0.0694, 0.0, 0.0], [0.0, -0.0694, -0.0], [0.0, -0.0, -0.0694]], "total_site_moment_bohr_magnetons": 86.29, "start_made_by": "the ideal lattice", "start_angstrom": {"symbols": ["Ni", "Ni", "Ni", "Ni", "Ni", "Ni", "Ni", "Ni", "Ni", "Ni", "Ni", "Ni", "Ni", "Ni", "Ni", "Ni", "Ni", "Ni", "Ni", "Ni", "Ni", "Ni", "Ni", "Ni", "Ni", "Ni", "Ni", "Ni", "Ni", "Ni", "Ni", "Ni", "Ni", "Ni", "Ni", "Ni", "Ni", "Ni", "Ni", "Ni", "Ni", "Ni", "Ni", "Ni", "Ni", "Ni", "Ni", "Ni", "Ni", "Ni", "Ni", "Ni", "Ni", "Ni", "Ni", "Ni", "Ni", "Ni", "Ni", "Ni", "Ni", "Ni", "Ni", "Ni", "Ni", "Ni", "Ni", "Ni", "Ni", "Ni", "Ni", "Ni", "Ni", "Ni", "Ni", "Ni", "Ni", "Ni", "Ni", "Ni", "Ni", "Ni", "Ni", "Ni", "Ni", "Ni", "Ni", "Ni", "Ni", "Ni", "Ni", "Ni", "Ni", "Ni", "Ni", "Ni", "Ni", "Ni", "Ni", "Ni", "Ni", "Ni", "Ni", "Ni", "Ni", "Ni", "Ni", "Ni"], "cell": [[10.4352, 0.0, 0.0], [0.0, 10.4352, 0.0], [0.0, 0.0, 10.4352]], "positions": [[0.0, 0.0, 0.0], [0.0, 1.7392, 1.7392], [1.7392, 0.0, 1.7392], [1.7392, 1.7392, 0.0], [0.0, 0.0, 3.4784], [0.0, 1.7392, 5.2176], [1.7392, 0.0, 5.2176], [1.7392, 1.7392, 3.4784], [0.0, 0.0, 6.9568], [0.0, 1.7392, 8.696], [1.7392, 0.0, 8.696], [1.7392, 1.7392, 6.9568], [0.0, 3.4784, 0.0], [0.0, 5.2176, 1.7392], [1.7392, 3.4784, 1.7392], [1.7392, 5.2176, 0.0], [0.0, 3.4784, 3.4784], [0.0, 5.2176, 5.2176], [1.7392, 3.4784, 5.2176], [1.7392, 5.2176, 3.4784], [0.0, 3.4784, 6.9568], [0.0, 5.2176, 8.696], [1.7392, 3.4784, 8.696], [1.7392, 5.2176, 6.9568], [0.0, 6.9568, 0.0], [0.0, 8.696, 1.7392], [1.7392, 6.9568, 1.7392], [1.7392, 8.696, 0.0], [0.0, 6.9568, 3.4784], [0.0, 8.696, 5.2176], [1.7392, 6.9568, 5.2176], [1.7392, 8.696, 3.4784], [0.0, 6.9568, 6.9568], [0.0, 8.696, 8.696], [1.7392, 6.9568, 8.696], [1.7392, 8.696, 6.9568], [3.4784, 0.0, 0.0], [3.4784, 1.7392, 1.7392], [5.2176, 0.0, 1.7392], [5.2176, 1.7392, 0.0], [3.4784, 0.0, 3.4784], [3.4784, 1.7392, 5.2176], [5.2176, 0.0, 5.2176], [5.2176, 1.7392, 3.4784], [3.4784, 0.0, 6.9568], [3.4784, 1.7392, 8.696], [5.2176, 0.0, 8.696], [5.2176, 1.7392, 6.9568], [3.4784, 3.4784, 0.0], [3.4784, 5.2176, 1.7392], [5.2176, 3.4784, 1.7392], [5.2176, 5.2176, 0.0], [3.4784, 3.4784, 3.4784], [3.4784, 5.2176, 5.2176], [5.2176, 3.4784, 5.2176], [5.2176, 5.2176, 3.4784], [3.4784, 3.4784, 6.9568], [3.4784, 5.2176, 8.696], [5.2176, 3.4784, 8.696], [5.2176, 5.2176, 6.9568], [3.4784, 6.9568, 0.0], [3.4784, 8.696, 1.7392], [5.2176, 6.9568, 1.7392], [5.2176, 8.696, 0.0], [3.4784, 6.9568, 3.4784], [3.4784, 8.696, 5.2176], [5.2176, 6.9568, 5.2176], [5.2176, 8.696, 3.4784], [3.4784, 6.9568, 6.9568], [3.4784, 8.696, 8.696], [5.2176, 6.9568, 8.696], [5.2176, 8.696, 6.9568], [6.9568, 0.0, 0.0], [6.9568, 1.7392, 1.7392], [8.696, 0.0, 1.7392], [8.696, 1.7392, 0.0], [6.9568, 0.0, 3.4784], [6.9568, 1.7392, 5.2176], [8.696, 0.0, 5.2176], [8.696, 1.7392, 3.4784], [6.9568, 0.0, 6.9568], [6.9568, 1.7392, 8.696], [8.696, 0.0, 8.696], [8.696, 1.7392, 6.9568], [6.9568, 3.4784, 0.0], [6.9568, 5.2176, 1.7392], [8.696, 3.4784, 1.7392], [8.696, 5.2176, 0.0], [6.9568, 3.4784, 3.4784], [6.9568, 5.2176, 5.2176], [8.696, 3.4784, 5.2176], [8.696, 5.2176, 3.4784], [6.9568, 3.4784, 6.9568], [6.9568, 5.2176, 8.696], [8.696, 3.4784, 8.696], [8.696, 5.2176, 6.9568], [6.9568, 6.9568, 0.0], [6.9568, 8.696, 1.7392], [8.696, 6.9568, 1.7392], [8.696, 8.696, 0.0], [6.9568, 6.9568, 3.4784], [6.9568, 8.696, 5.2176], [8.696, 6.9568, 5.2176], [8.696, 8.696, 3.4784], [6.9568, 6.9568, 6.9568], [6.9568, 8.696, 8.696], [8.696, 6.9568, 8.696], [8.696, 8.696, 6.9568]]}, "relaxed_by_dft_angstrom": {"symbols": ["Ni", "Ni", "Ni", "Ni", "Ni", "Ni", "Ni", "Ni", "Ni", "Ni", "Ni", "Ni", "Ni", "Ni", "Ni", "Ni", "Ni", "Ni", "Ni", "Ni", "Ni", "Ni", "Ni", "Ni", "Ni", "Ni", "Ni", "Ni", "Ni", "Ni", "Ni", "Ni", "Ni", "Ni", "Ni", "Ni", "Ni", "Ni", "Ni", "Ni", "Ni", "Ni", "Ni", "Ni", "Ni", "Ni", "Ni", "Ni", "Ni", "Ni", "Ni", "Ni", "Ni", "Ni", "Ni", "Ni", "Ni", "Ni", "Ni", "Ni", "Ni", "Ni", "Ni", "Ni", "Ni", "Ni", "Ni", "Ni", "Ni", "Ni", "Ni", "Ni", "Ni", "Ni", "Ni", "Ni", "Ni", "Ni", "Ni", "Ni", "Ni", "Ni", "Ni", "Ni", "Ni", "Ni", "Ni", "Ni", "Ni", "Ni", "Ni", "Ni", "Ni", "Ni", "Ni", "Ni", "Ni", "Ni", "Ni", "Ni", "Ni", "Ni", "Ni", "Ni", "Ni", "Ni", "Ni", "Ni"], "cell": [[10.4352, 0.0, 0.0], [0.0, 10.4352, 0.0], [0.0, 0.0, 10.4352]], "positions": [[-0.0, -0.0, -0.0], [-0.0, 1.7392, 1.7392], [1.7392, -0.0, 1.7392], [1.7392, 1.7392, -0.0], [-0.0, -0.0, 3.4784], [-0.0, 1.7392, 5.2176], [1.7392, -0.0, 5.2176], [1.7392, 1.7392, 3.4784], [-0.0, -0.0, 6.9568], [-0.0, 1.7392, 8.696], [1.7392, -0.0, 8.696], [1.7392, 1.7392, 6.9568], [-0.0, 3.4784, -0.0], [-0.0, 5.2176, 1.7392], [1.7392, 3.4784, 1.7392], [1.7392, 5.2176, -0.0], [-0.0, 3.4784, 3.4784], [-0.0, 5.2176, 5.2176], [1.7392, 3.4784, 5.2176], [1.7392, 5.2176, 3.4784], [-0.0, 3.4784, 6.9568], [-0.0, 5.2176, 8.696], [1.7392, 3.4784, 8.696], [1.7392, 5.2176, 6.9568], [-0.0, 6.9568, -0.0], [-0.0, 8.696, 1.7392], [1.7392, 6.9568, 1.7392], [1.7392, 8.696, -0.0], [-0.0, 6.9568, 3.4784], [-0.0, 8.696, 5.2176], [1.7392, 6.9568, 5.2176], [1.7392, 8.696, 3.4784], [-0.0, 6.9568, 6.9568], [-0.0, 8.696, 8.696], [1.7392, 6.9568, 8.696], [1.7392, 8.696, 6.9568], [3.4784, -0.0, -0.0], [3.4784, 1.7392, 1.7392], [5.2176, -0.0, 1.7392], [5.2176, 1.7392, -0.0], [3.4784, -0.0, 3.4784], [3.4784, 1.7392, 5.2176], [5.2176, -0.0, 5.2176], [5.2176, 1.7392, 3.4784], [3.4784, -0.0, 6.9568], [3.4784, 1.7392, 8.696], [5.2176, -0.0, 8.696], [5.2176, 1.7392, 6.9568], [3.4784, 3.4784, -0.0], [3.4784, 5.2176, 1.7392], [5.2176, 3.4784, 1.7392], [5.2176, 5.2176, -0.0], [3.4784, 3.4784, 3.4784], [3.4784, 5.2176, 5.2176], [5.2176, 3.4784, 5.2176], [5.2176, 5.2176, 3.4784], [3.4784, 3.4784, 6.9568], [3.4784, 5.2176, 8.696], [5.2176, 3.4784, 8.696], [5.2176, 5.2176, 6.9568], [3.4784, 6.9568, -0.0], [3.4784, 8.696, 1.7392], [5.2176, 6.9568, 1.7392], [5.2176, 8.696, -0.0], [3.4784, 6.9568, 3.4784], [3.4784, 8.696, 5.2176], [5.2176, 6.9568, 5.2176], [5.2176, 8.696, 3.4784], [3.4784, 6.9568, 6.9568], [3.4784, 8.696, 8.696], [5.2176, 6.9568, 8.696], [5.2176, 8.696, 6.9568], [6.9568, -0.0, -0.0], [6.9568, 1.7392, 1.7392], [8.696, -0.0, 1.7392], [8.696, 1.7392, -0.0], [6.9568, -0.0, 3.4784], [6.9568, 1.7392, 5.2176], [8.696, -0.0, 5.2176], [8.696, 1.7392, 3.4784], [6.9568, -0.0, 6.9568], [6.9568, 1.7392, 8.696], [8.696, -0.0, 8.696], [8.696, 1.7392, 6.9568], [6.9568, 3.4784, -0.0], [6.9568, 5.2176, 1.7392], [8.696, 3.4784, 1.7392], [8.696, 5.2176, -0.0], [6.9568, 3.4784, 3.4784], [6.9568, 5.2176, 5.2176], [8.696, 3.4784, 5.2176], [8.696, 5.2176, 3.4784], [6.9568, 3.4784, 6.9568], [6.9568, 5.2176, 8.696], [8.696, 3.4784, 8.696], [8.696, 5.2176, 6.9568], [6.9568, 6.9568, -0.0], [6.9568, 8.696, 1.7392], [8.696, 6.9568, 1.7392], [8.696, 8.696, -0.0], [6.9568, 6.9568, 3.4784], [6.9568, 8.696, 5.2176], [8.696, 6.9568, 5.2176], [8.696, 8.696, 3.4784], [6.9568, 6.9568, 6.9568], [6.9568, 8.696, 8.696], [8.696, 6.9568, 8.696], [8.696, 8.696, 6.9568]]}}, {"cell": "grain with one Ag", "site": "in place of one Ni, 12 neighbours at 2.53 Å and the next at 3.47", "energy_from_the_grain_eV": 0.0, "dft_version": "0.2.0", "k_mesh": [6, 6, 6], "energy_eV": -633048.0983522399, "stress_GPa": [[-1.3733, -0.0, -0.0], [-0.0, -1.3733, -0.0], [-0.0, -0.0, -1.3733]], "total_site_moment_bohr_magnetons": 85.1, "start_made_by": "relaxation in the learned potential PET-OMat", "start_angstrom": {"symbols": ["Ag", "Ni", "Ni", "Ni", "Ni", "Ni", "Ni", "Ni", "Ni", "Ni", "Ni", "Ni", "Ni", "Ni", "Ni", "Ni", "Ni", "Ni", "Ni", "Ni", "Ni", "Ni", "Ni", "Ni", "Ni", "Ni", "Ni", "Ni", "Ni", "Ni", "Ni", "Ni", "Ni", "Ni", "Ni", "Ni", "Ni", "Ni", "Ni", "Ni", "Ni", "Ni", "Ni", "Ni", "Ni", "Ni", "Ni", "Ni", "Ni", "Ni", "Ni", "Ni", "Ni", "Ni", "Ni", "Ni", "Ni", "Ni", "Ni", "Ni", "Ni", "Ni", "Ni", "Ni", "Ni", "Ni", "Ni", "Ni", "Ni", "Ni", "Ni", "Ni", "Ni", "Ni", "Ni", "Ni", "Ni", "Ni", "Ni", "Ni", "Ni", "Ni", "Ni", "Ni", "Ni", "Ni", "Ni", "Ni", "Ni", "Ni", "Ni", "Ni", "Ni", "Ni", "Ni", "Ni", "Ni", "Ni", "Ni", "Ni", "Ni", "Ni", "Ni", "Ni", "Ni", "Ni", "Ni", "Ni"], "cell": [[10.4352, 0.0, 0.0], [0.0, 10.4352, 0.0], [0.0, 0.0, 10.4352]], "positions": [[0.001142, 0.002503, 0.005775], [0.001142, 1.791541, 1.794813], [1.790179, 0.002503, 1.794813], [1.790179, 1.791541, 0.005775], [0.001142, 0.002503, 3.480467], [0.001142, 1.742538, 5.223375], [1.741177, 0.002503, 5.223375], [1.747103, 1.748464, 3.4945], [0.001142, 0.002503, 6.966283], [0.001142, 1.791541, 8.651937], [1.790179, 0.002503, 8.651937], [1.747103, 1.748464, 6.95225], [0.001142, 3.477195, 0.005775], [0.001142, 5.220103, 1.74581], [1.747103, 3.491228, 1.751736], [1.741177, 5.220103, 0.005775], [0.001142, 3.495742, 3.499014], [0.001142, 5.220103, 5.223375], [1.744678, 3.4846, 5.223375], [1.744678, 5.220103, 3.487872], [0.001142, 3.495742, 6.947736], [0.001142, 5.220103, 8.70094], [1.747103, 3.491228, 8.695014], [1.744678, 5.220103, 6.958878], [0.001142, 6.963011, 0.005775], [0.001142, 8.648665, 1.794813], [1.747103, 6.948978, 1.751736], [1.790179, 8.648665, 0.005775], [0.001142, 6.944464, 3.499014], [0.001142, 8.697668, 5.223375], [1.744678, 6.955606, 5.223375], [1.747103, 8.691742, 3.4945], [0.001142, 6.944464, 6.947736], [0.001142, 8.648665, 8.651937], [1.747103, 6.948978, 8.695014], [1.747103, 8.691742, 6.95225], [3.475834, 0.002503, 0.005775], [3.489867, 1.748464, 1.751736], [5.218742, 0.002503, 1.74581], [5.218742, 1.742538, 0.005775], [3.494381, 0.002503, 3.499014], [3.483239, 1.74604, 5.223375], [5.218742, 0.002503, 5.223375], [5.218742, 1.74604, 3.487872], [3.494381, 0.002503, 6.947736], [3.489867, 1.748464, 8.695014], [5.218742, 0.002503, 8.70094], [5.218742, 1.74604, 6.958878], [3.494381, 3.495742, 0.005775], [3.483239, 5.220103, 1.749311], [5.218742, 3.4846, 1.749311], [5.218742, 5.220103, 0.005775], [3.482672, 3.484034, 3.487306], [3.48229, 5.220103, 5.223375], [5.218742, 3.483652, 5.223375], [5.218742, 5.220103, 3.486924], [3.482672, 3.484034, 6.959444], [3.483239, 5.220103, 8.697439], [5.218742, 3.4846, 8.697439], [5.218742, 5.220103, 6.959826], [3.494381, 6.944464, 0.005775], [3.489867, 8.691742, 1.751736], [5.218742, 6.955606, 1.749311], [5.218742, 8.697668, 0.005775], [3.482672, 6.956172, 3.487306], [3.483239, 8.694167, 5.223375], [5.218742, 6.956555, 5.223375], [5.218742, 8.694167, 3.487872], [3.482672, 6.956172, 6.959444], [3.489867, 8.691742, 8.695014], [5.218742, 6.955606, 8.697439], [5.218742, 8.694167, 6.958878], [6.961649, 0.002503, 0.005775], [6.947617, 1.748464, 1.751736], [8.647304, 0.002503, 1.794813], [8.647304, 1.791541, 0.005775], [6.943103, 0.002503, 3.499014], [6.954245, 1.74604, 5.223375], [8.696307, 0.002503, 5.223375], [8.690381, 1.748464, 3.4945], [6.943103, 0.002503, 6.947736], [6.947617, 1.748464, 8.695014], [8.647304, 0.002503, 8.651937], [8.690381, 1.748464, 6.95225], [6.943103, 3.495742, 0.005775], [6.954245, 5.220103, 1.749311], [8.690381, 3.491228, 1.751736], [8.696307, 5.220103, 0.005775], [6.954811, 3.484034, 3.487306], [6.955193, 5.220103, 5.223375], [8.692805, 3.4846, 5.223375], [8.692805, 5.220103, 3.487872], [6.954811, 3.484034, 6.959444], [6.954245, 5.220103, 8.697439], [8.690381, 3.491228, 8.695014], [8.692805, 5.220103, 6.958878], [6.943103, 6.944464, 0.005775], [6.947617, 8.691742, 1.751736], [8.690381, 6.948978, 1.751736], [8.647304, 8.648665, 0.005775], [6.954811, 6.956172, 3.487306], [6.954245, 8.694167, 5.223375], [8.692805, 6.955606, 5.223375], [8.690381, 8.691742, 3.4945], [6.954811, 6.956172, 6.959444], [6.947617, 8.691742, 8.695014], [8.690381, 6.948978, 8.695014], [8.690381, 8.691742, 6.95225]]}, "relaxed_by_dft_angstrom": {"symbols": ["Ag", "Ni", "Ni", "Ni", "Ni", "Ni", "Ni", "Ni", "Ni", "Ni", "Ni", "Ni", "Ni", "Ni", "Ni", "Ni", "Ni", "Ni", "Ni", "Ni", "Ni", "Ni", "Ni", "Ni", "Ni", "Ni", "Ni", "Ni", "Ni", "Ni", "Ni", "Ni", "Ni", "Ni", "Ni", "Ni", "Ni", "Ni", "Ni", "Ni", "Ni", "Ni", "Ni", "Ni", "Ni", "Ni", "Ni", "Ni", "Ni", "Ni", "Ni", "Ni", "Ni", "Ni", "Ni", "Ni", "Ni", "Ni", "Ni", "Ni", "Ni", "Ni", "Ni", "Ni", "Ni", "Ni", "Ni", "Ni", "Ni", "Ni", "Ni", "Ni", "Ni", "Ni", "Ni", "Ni", "Ni", "Ni", "Ni", "Ni", "Ni", "Ni", "Ni", "Ni", "Ni", "Ni", "Ni", "Ni", "Ni", "Ni", "Ni", "Ni", "Ni", "Ni", "Ni", "Ni", "Ni", "Ni", "Ni", "Ni", "Ni", "Ni", "Ni", "Ni", "Ni", "Ni", "Ni", "Ni"], "cell": [[10.4352, 0.0, 0.0], [0.0, 10.4352, 0.0], [0.0, 0.0, 10.4352]], "positions": [[0.001142, 0.002503, 0.005775], [0.001142, 1.79409, 1.797362], [1.792729, 0.002503, 1.797362], [1.792729, 1.79409, 0.005775], [0.001142, 0.002503, 3.478794], [0.001142, 1.741904, 5.223375], [1.740543, 0.002503, 5.223375], [1.746941, 1.748302, 3.494774], [0.001142, 0.002503, 6.967956], [0.001142, 1.79409, 8.649388], [1.792729, 0.002503, 8.649388], [1.746941, 1.748302, 6.951976], [0.001142, 3.475522, 0.005775], [0.001142, 5.220103, 1.745176], [1.746941, 3.491502, 1.751574], [1.740543, 5.220103, 0.005775], [0.001142, 3.494502, 3.497774], [0.001142, 5.220103, 5.223375], [1.744317, 3.484596, 5.223375], [1.744317, 5.220103, 3.487868], [0.001142, 3.494502, 6.948976], [0.001142, 5.220103, 8.701574], [1.746941, 3.491502, 8.695176], [1.744317, 5.220103, 6.958882], [0.001142, 6.964684, 0.005775], [0.001142, 8.646116, 1.797362], [1.746941, 6.948704, 1.751574], [1.792729, 8.646116, 0.005775], [0.001142, 6.945704, 3.497774], [0.001142, 8.698302, 5.223375], [1.744317, 6.95561, 5.223375], [1.746941, 8.691904, 3.494774], [0.001142, 6.945704, 6.948976], [0.001142, 8.646116, 8.649388], [1.746941, 6.948704, 8.695176], [1.746941, 8.691904, 6.951976], [3.474161, 0.002503, 0.005775], [3.490141, 1.748302, 1.751574], [5.218742, 0.002503, 1.745176], [5.218742, 1.741904, 0.005775], [3.493141, 0.002503, 3.497774], [3.483235, 1.745678, 5.223375], [5.218742, 0.002503, 5.223375], [5.218742, 1.745678, 3.487868], [3.493141, 0.002503, 6.948976], [3.490141, 1.748302, 8.695176], [5.218742, 0.002503, 8.701574], [5.218742, 1.745678, 6.958882], [3.493141, 3.494502, 0.005775], [3.483235, 5.220103, 1.74895], [5.218742, 3.484596, 1.74895], [5.218742, 5.220103, 0.005775], [3.482197, 3.483558, 3.48683], [3.48223, 5.220103, 5.223375], [5.218742, 3.483591, 5.223375], [5.218742, 5.220103, 3.486863], [3.482197, 3.483558, 6.95992], [3.483235, 5.220103, 8.6978], [5.218742, 3.484596, 8.6978], [5.218742, 5.220103, 6.959887], [3.493141, 6.945704, 0.005775], [3.490141, 8.691904, 1.751574], [5.218742, 6.95561, 1.74895], [5.218742, 8.698302, 0.005775], [3.482197, 6.956648, 3.48683], [3.483235, 8.694528, 5.223375], [5.218742, 6.956615, 5.223375], [5.218742, 8.694528, 3.487868], [3.482197, 6.956648, 6.95992], [3.490141, 8.691904, 8.695176], [5.218742, 6.95561, 8.6978], [5.218742, 8.694528, 6.958882], [6.963323, 0.002503, 0.005775], [6.947343, 1.748302, 1.751574], [8.644755, 0.002503, 1.797362], [8.644755, 1.79409, 0.005775], [6.944343, 0.002503, 3.497774], [6.954249, 1.745678, 5.223375], [8.696941, 0.002503, 5.223375], [8.690543, 1.748302, 3.494774], [6.944343, 0.002503, 6.948976], [6.947343, 1.748302, 8.695176], [8.644755, 0.002503, 8.649388], [8.690543, 1.748302, 6.951976], [6.944343, 3.494502, 0.005775], [6.954249, 5.220103, 1.74895], [8.690543, 3.491502, 1.751574], [8.696941, 5.220103, 0.005775], [6.955287, 3.483558, 3.48683], [6.955254, 5.220103, 5.223375], [8.693167, 3.484596, 5.223375], [8.693167, 5.220103, 3.487868], [6.955287, 3.483558, 6.95992], [6.954249, 5.220103, 8.6978], [8.690543, 3.491502, 8.695176], [8.693167, 5.220103, 6.958882], [6.944343, 6.945704, 0.005775], [6.947343, 8.691904, 1.751574], [8.690543, 6.948704, 1.751574], [8.644755, 8.646116, 0.005775], [6.955287, 6.956648, 3.48683], [6.954249, 8.694528, 5.223375], [8.693167, 6.95561, 5.223375], [8.690543, 8.691904, 3.494774], [6.955287, 6.956648, 6.95992], [6.947343, 8.691904, 8.695176], [8.690543, 6.948704, 8.695176], [8.690543, 8.691904, 6.951976]]}}, {"cell": "clean Σ5(210) tilt boundary", "dft_version": "0.2.0", "k_mesh": [5, 4, 2], "energy_eV": -514375.4687607335, "stress_GPa": [[2.1371, 0.0001, -0.1348], [0.0001, 3.2277, -0.0637], [-0.1348, -0.0637, -0.5934]], "total_site_moment_bohr_magnetons": 72.12, "start_made_by": "relaxation in the learned potential PET-OMat", "start_angstrom": {"symbols": ["Ni", "Ni", "Ni", "Ni", "Ni", "Ni", "Ni", "Ni", "Ni", "Ni", "Ni", "Ni", "Ni", "Ni", "Ni", "Ni", "Ni", "Ni", "Ni", "Ni", "Ni", "Ni", "Ni", "Ni", "Ni", "Ni", "Ni", "Ni", "Ni", "Ni", "Ni", "Ni", "Ni", "Ni", "Ni", "Ni", "Ni", "Ni", "Ni", "Ni", "Ni", "Ni", "Ni", "Ni", "Ni", "Ni", "Ni", "Ni", "Ni", "Ni", "Ni", "Ni", "Ni", "Ni", "Ni", "Ni", "Ni", "Ni", "Ni", "Ni", "Ni", "Ni", "Ni", "Ni", "Ni", "Ni", "Ni", "Ni", "Ni", "Ni", "Ni", "Ni", "Ni", "Ni", "Ni", "Ni", "Ni", "Ni", "Ni", "Ni", "Ni", "Ni", "Ni", "Ni", "Ni", "Ni", "Ni", "Ni"], "cell": [[6.9568, 0.0, 0.0], [0.0, 7.777939, -0.0], [-0.028987, 1.490772, 17.769768]], "positions": [[1.725689, 1.976491, 14.00694], [3.465594, 3.524766, 14.529342], [1.725414, 5.067471, 15.390601], [1.724205, 2.766764, 16.230009], [3.46329, 4.294978, 16.908952], [6.940482, 1.99427, 17.748361], [1.750888, 2.046204, 0.839851], [3.490792, 3.594479, 1.362253], [3.485547, 1.214253, 2.464736], [1.741833, 2.018969, 4.109696], [1.741341, 7.460923, 3.548519], [6.948535, 8.245686, 12.904457], [1.735941, 1.999016, 11.820674], [3.474649, 3.552001, 11.259497], [3.475516, 1.204352, 10.425096], [1.737266, 2.798121, 9.601908], [1.737673, 8.230225, 8.861344], [3.477462, 2.002513, 8.084547], [1.73902, 3.568457, 7.284646], [1.739609, 1.229714, 6.507849], [3.479215, 2.772849, 5.767285], [3.480165, 0.477648, 4.944097], [3.464889, 5.86546, 14.00694], [5.204794, 7.413736, 14.529342], [3.464614, 8.956441, 15.390601], [3.463405, 6.655733, 16.230009], [5.20249, 8.183947, 16.908952], [1.722882, 5.88324, 17.748361], [3.490088, 5.935173, 0.839851], [5.229992, 7.483448, 1.362253], [5.224747, 5.103223, 2.464736], [3.481033, 5.907939, 4.109696], [3.480541, 3.571954, 3.548519], [1.730935, 4.356716, 12.904457], [3.475141, 5.887986, 11.820674], [5.213849, 7.44097, 11.259497], [5.214716, 5.093322, 10.425096], [3.476466, 6.68709, 9.601908], [3.476873, 4.341256, 8.861344], [5.216662, 5.891482, 8.084547], [3.47822, 7.457426, 7.284646], [3.478809, 5.118683, 6.507849], [5.218415, 6.661819, 5.767285], [5.219365, 4.366617, 4.944097], [5.204089, 1.976491, 14.00694], [6.943994, 3.524766, 14.529342], [5.203814, 5.067471, 15.390601], [5.202605, 2.766764, 16.230009], [6.94169, 4.294978, 16.908952], [3.462082, 1.99427, 17.748361], [5.229288, 2.046204, 0.839851], [6.969192, 3.594479, 1.362253], [6.963947, 1.214253, 2.464736], [5.220233, 2.018969, 4.109696], [5.219741, 7.460923, 3.548519], [3.470135, 8.245686, 12.904457], [5.214341, 1.999016, 11.820674], [6.953049, 3.552001, 11.259497], [6.953916, 1.204352, 10.425096], [5.215666, 2.798121, 9.601908], [5.216073, 8.230225, 8.861344], [6.955862, 2.002513, 8.084547], [5.21742, 3.568457, 7.284646], [5.218009, 1.229714, 6.507849], [6.957615, 2.772849, 5.767285], [6.958565, 0.477648, 4.944097], [6.943289, 5.86546, 14.00694], [1.726394, 7.413736, 14.529342], [6.943014, 8.956441, 15.390601], [6.941805, 6.655733, 16.230009], [1.72409, 8.183947, 16.908952], [5.201282, 5.88324, 17.748361], [6.968488, 5.935173, 0.839851], [1.751592, 7.483448, 1.362253], [1.746347, 5.103223, 2.464736], [6.959433, 5.907939, 4.109696], [6.958941, 3.571954, 3.548519], [5.209335, 4.356716, 12.904457], [6.953541, 5.887986, 11.820674], [1.735449, 7.44097, 11.259497], [1.736316, 5.093322, 10.425096], [6.954866, 6.68709, 9.601908], [6.955273, 4.341256, 8.861344], [1.738262, 5.891482, 8.084547], [6.95662, 7.457426, 7.284646], [6.957209, 5.118683, 6.507849], [1.740015, 6.661819, 5.767285], [1.740965, 4.366617, 4.944097]]}, "relaxed_by_dft_angstrom": {"symbols": ["Ni", "Ni", "Ni", "Ni", "Ni", "Ni", "Ni", "Ni", "Ni", "Ni", "Ni", "Ni", "Ni", "Ni", "Ni", "Ni", "Ni", "Ni", "Ni", "Ni", "Ni", "Ni", "Ni", "Ni", "Ni", "Ni", "Ni", "Ni", "Ni", "Ni", "Ni", "Ni", "Ni", "Ni", "Ni", "Ni", "Ni", "Ni", "Ni", "Ni", "Ni", "Ni", "Ni", "Ni", "Ni", "Ni", "Ni", "Ni", "Ni", "Ni", "Ni", "Ni", "Ni", "Ni", "Ni", "Ni", "Ni", "Ni", "Ni", "Ni", "Ni", "Ni", "Ni", "Ni", "Ni", "Ni", "Ni", "Ni", "Ni", "Ni", "Ni", "Ni", "Ni", "Ni", "Ni", "Ni", "Ni", "Ni", "Ni", "Ni", "Ni", "Ni", "Ni", "Ni", "Ni", "Ni", "Ni", "Ni"], "cell": [[6.9568, 0.0, 0.0], [0.0, 7.777939, 0.0], [-0.028987, 1.490772, 17.769768]], "positions": [[1.725985, 1.972552, 14.000252], [3.465675, 3.532944, 14.53777], [1.725301, 5.07047, 15.395501], [1.724402, 2.764962, 16.223142], [3.463093, 4.296779, 16.915819], [6.940594, 1.991271, 17.74346], [1.750807, 2.038026, 0.831423], [3.490496, 3.598417, 1.368941], [3.485881, 1.221099, 2.466996], [1.742325, 2.009432, 4.12137], [1.741879, 7.462393, 3.549347], [6.948201, 8.238841, 12.902197], [1.735403, 1.997546, 11.819846], [3.474157, 3.561537, 11.247823], [3.475233, 1.210341, 10.416541], [1.736974, 2.797215, 9.600503], [1.737571, 8.229402, 8.856808], [3.477402, 2.004237, 8.085435], [1.739079, 3.566733, 7.283758], [1.739711, 1.230537, 6.512385], [3.479508, 2.773755, 5.76869], [3.480449, 0.471659, 4.952652], [3.465185, 5.861522, 14.000252], [5.204875, 7.421913, 14.53777], [3.464501, 8.95944, 15.395501], [3.463602, 6.653932, 16.223142], [5.202293, 8.185749, 16.915819], [1.722994, 5.880241, 17.74346], [3.490007, 5.926995, 0.831423], [5.229696, 7.487387, 1.368941], [5.225081, 5.110068, 2.466996], [3.481525, 5.898402, 4.12137], [3.481079, 3.573424, 3.549347], [1.730601, 4.349871, 12.902197], [3.474603, 5.886515, 11.819846], [5.213357, 7.450507, 11.247823], [5.214433, 5.09931, 10.416541], [3.476174, 6.686184, 9.600503], [3.476771, 4.340433, 8.856808], [5.216602, 5.893207, 8.085435], [3.478279, 7.455702, 7.283758], [3.478911, 5.119506, 6.512385], [5.218708, 6.662724, 5.76869], [5.219649, 4.360629, 4.952652], [5.204385, 1.972552, 14.000252], [6.944075, 3.532944, 14.53777], [5.203701, 5.07047, 15.395501], [5.202802, 2.764962, 16.223142], [6.941493, 4.296779, 16.915819], [3.462194, 1.991271, 17.74346], [5.229207, 2.038026, 0.831423], [6.968896, 3.598417, 1.368941], [6.964281, 1.221099, 2.466996], [5.220725, 2.009432, 4.12137], [5.220279, 7.462393, 3.549347], [3.469801, 8.238841, 12.902197], [5.213803, 1.997546, 11.819846], [6.952557, 3.561537, 11.247823], [6.953633, 1.210341, 10.416541], [5.215374, 2.797215, 9.600503], [5.215971, 8.229402, 8.856808], [6.955802, 2.004237, 8.085435], [5.217479, 3.566733, 7.283758], [5.218111, 1.230537, 6.512385], [6.957908, 2.773755, 5.76869], [6.958849, 0.471659, 4.952652], [6.943585, 5.861522, 14.000252], [1.726475, 7.421913, 14.53777], [6.942901, 8.95944, 15.395501], [6.942002, 6.653932, 16.223142], [1.723893, 8.185749, 16.915819], [5.201394, 5.880241, 17.74346], [6.968407, 5.926995, 0.831423], [1.751296, 7.487387, 1.368941], [1.746681, 5.110068, 2.466996], [6.959925, 5.898402, 4.12137], [6.959479, 3.573424, 3.549347], [5.209001, 4.349871, 12.902197], [6.953003, 5.886515, 11.819846], [1.734957, 7.450507, 11.247823], [1.736033, 5.09931, 10.416541], [6.954574, 6.686184, 9.600503], [6.955171, 4.340433, 8.856808], [1.738202, 5.893207, 8.085435], [6.956679, 7.455702, 7.283758], [6.957311, 5.119506, 6.512385], [1.740308, 6.662724, 5.76869], [1.741249, 4.360629, 4.952652]]}}, {"cell": "Σ5(210) tilt boundary with one Ag", "site": "in place of one Ni, 0.0 Å from site 3, 12 neighbours at 2.61–2.66 Å and the next at 3.48", "energy_from_the_grain_eV": -0.917, "dft_version": "0.2.0", "k_mesh": [5, 4, 2], "energy_eV": -516133.7052480696, "stress_GPa": [[0.952, -0.0001, -0.1407], [-0.0001, 2.0724, -0.0748], [-0.1407, -0.0748, -2.0885]], "total_site_moment_bohr_magnetons": 70.8, "start_made_by": "relaxation in the learned potential PET-OMat", "start_angstrom": {"symbols": ["Ni", "Ni", "Ni", "Ni", "Ni", "Ni", "Ni", "Ni", "Ni", "Ni", "Ni", "Ni", "Ni", "Ni", "Ni", "Ni", "Ni", "Ni", "Ni", "Ni", "Ni", "Ni", "Ni", "Ni", "Ni", "Ni", "Ni", "Ni", "Ni", "Ni", "Ni", "Ni", "Ni", "Ni", "Ni", "Ni", "Ni", "Ni", "Ni", "Ni", "Ni", "Ni", "Ni", "Ni", "Ni", "Ni", "Ni", "Ni", "Ni", "Ni", "Ni", "Ni", "Ni", "Ni", "Ni", "Ag", "Ni", "Ni", "Ni", "Ni", "Ni", "Ni", "Ni", "Ni", "Ni", "Ni", "Ni", "Ni", "Ni", "Ni", "Ni", "Ni", "Ni", "Ni", "Ni", "Ni", "Ni", "Ni", "Ni", "Ni", "Ni", "Ni", "Ni", "Ni", "Ni", "Ni", "Ni", "Ni"], "cell": [[6.9568, 0.0, 0.0], [0.0, 7.777939, 0.0], [-0.028987, 1.490772, 17.769768]], "positions": [[1.66791, 2.002154, 14.022237], [3.466274, 3.512764, 14.551586], [1.724742, 5.069444, 15.41676], [1.724491, 2.775377, 16.256293], [3.46413, 4.307515, 16.931149], [6.94148, 2.006956, 17.776641], [1.749534, 2.056181, 0.860672], [3.490707, 3.611665, 1.378831], [3.485311, 1.229212, 2.482772], [1.741622, 2.014367, 4.119026], [1.741362, 7.46353, 3.562965], [6.947893, 8.215197, 12.910372], [1.67214, 2.016281, 11.810702], [3.473906, 3.527754, 11.248928], [3.47537, 1.233549, 10.369275], [1.736325, 2.792428, 9.581731], [1.739189, 8.228379, 8.827738], [3.477061, 2.007016, 8.061439], [1.739602, 3.566864, 7.272579], [1.739175, 1.231575, 6.499348], [3.47902, 2.775642, 5.761531], [3.479655, 0.474207, 4.954286], [3.46541, 5.82205, 14.019806], [5.241046, 7.416578, 14.636976], [3.465095, 8.997955, 15.457554], [3.464648, 6.665939, 16.236133], [5.200292, 8.198164, 16.958279], [1.727332, 5.891395, 17.760832], [3.490748, 5.940845, 0.85386], [5.229081, 7.506184, 1.392352], [5.22264, 5.115788, 2.477903], [3.481016, 5.901655, 4.124965], [3.47993, 3.57865, 3.553181], [1.719676, 4.340802, 12.908832], [3.473823, 5.829871, 11.808588], [5.247509, 7.434774, 11.165683], [5.214553, 5.085109, 10.406252], [3.475715, 6.6838, 9.598329], [3.476282, 4.335232, 8.851546], [5.212348, 5.887818, 8.07911], [3.477741, 7.451962, 7.276568], [3.478461, 5.117491, 6.507858], [5.217497, 6.660716, 5.77057], [5.219329, 4.363725, 4.950762], [5.264135, 2.003222, 14.022689], [6.944969, 3.564079, 14.585373], [5.205621, 5.069173, 15.41637], [5.204679, 2.775304, 16.256745], [6.942243, 4.305133, 16.947016], [3.46311, 2.014768, 17.781552], [5.231532, 2.056213, 0.86145], [6.969614, 3.619925, 1.381488], [6.964843, 1.227374, 2.482672], [5.220232, 2.014421, 4.118391], [5.218438, 7.463989, 3.563131], [3.469998, 8.23348, 12.908742], [5.274936, 2.015923, 11.811016], [6.952192, 3.580721, 11.212219], [6.953253, 1.207312, 10.375555], [5.215113, 2.792607, 9.581854], [5.213601, 8.228277, 8.827825], [6.955342, 2.003578, 8.065923], [5.215944, 3.566939, 7.27268], [5.21766, 1.231515, 6.499124], [6.957371, 2.775605, 5.763366], [6.958327, 0.474185, 4.952972], [6.943939, 5.86835, 14.009037], [1.69138, 7.416479, 14.635831], [6.943527, 8.970971, 15.45029], [6.942928, 6.652706, 16.262067], [1.727547, 8.198062, 16.957935], [5.198819, 5.890998, 17.760936], [6.968766, 5.94375, 0.860893], [1.75295, 7.50601, 1.391944], [1.74899, 5.116444, 2.478252], [6.959167, 5.902023, 4.121542], [6.958421, 3.577298, 3.554134], [5.219919, 4.339993, 12.908834], [6.952365, 5.881818, 11.820205], [1.700142, 7.434183, 11.164882], [1.735321, 5.084683, 10.406375], [6.954019, 6.668279, 9.573731], [6.954878, 4.334576, 8.835985], [1.741314, 5.887734, 8.079016], [6.956111, 7.453475, 7.272162], [6.956716, 5.119519, 6.505533], [1.740426, 6.660742, 5.770572], [1.740351, 4.363967, 4.950756]]}, "relaxed_by_dft_angstrom": {"symbols": ["Ni", "Ni", "Ni", "Ni", "Ni", "Ni", "Ni", "Ni", "Ni", "Ni", "Ni", "Ni", "Ni", "Ni", "Ni", "Ni", "Ni", "Ni", "Ni", "Ni", "Ni", "Ni", "Ni", "Ni", "Ni", "Ni", "Ni", "Ni", "Ni", "Ni", "Ni", "Ni", "Ni", "Ni", "Ni", "Ni", "Ni", "Ni", "Ni", "Ni", "Ni", "Ni", "Ni", "Ni", "Ni", "Ni", "Ni", "Ni", "Ni", "Ni", "Ni", "Ni", "Ni", "Ni", "Ni", "Ag", "Ni", "Ni", "Ni", "Ni", "Ni", "Ni", "Ni", "Ni", "Ni", "Ni", "Ni", "Ni", "Ni", "Ni", "Ni", "Ni", "Ni", "Ni", "Ni", "Ni", "Ni", "Ni", "Ni", "Ni", "Ni", "Ni", "Ni", "Ni", "Ni", "Ni", "Ni", "Ni"], "cell": [[6.9568, 0.0, 0.0], [0.0, 7.777939, 0.0], [-0.028987, 1.490772, 17.769768]], "positions": [[1.669729, 2.004575, 14.021683], [3.465968, 3.516344, 14.550743], [1.723881, 5.070366, 15.416723], [1.724644, 2.776123, 16.256565], [3.463441, 4.307747, 16.93002], [6.940845, 2.006351, 17.775342], [1.750574, 2.053244, 0.860607], [3.49085, 3.607452, 1.380268], [3.48598, 1.227073, 2.480821], [1.742336, 2.016674, 4.117585], [1.741737, 7.465727, 3.562274], [6.948264, 8.220407, 12.910158], [1.676481, 2.018421, 11.812262], [3.473945, 3.531938, 11.247619], [3.475034, 1.231791, 10.374066], [1.736623, 2.794154, 9.58226], [1.739526, 8.229161, 8.830034], [3.477116, 2.007229, 8.064093], [1.740253, 3.567777, 7.273003], [1.739329, 1.231956, 6.499696], [3.479249, 2.775941, 5.762342], [3.48017, 0.476328, 4.953015], [3.465538, 5.82009, 14.021872], [5.245288, 7.412104, 14.639807], [3.464657, 8.995658, 15.452321], [3.463974, 6.666627, 16.238409], [5.200051, 8.197695, 16.955173], [1.725862, 5.890443, 17.762321], [3.490223, 5.937937, 0.854988], [5.229083, 7.501809, 1.391147], [5.222701, 5.114224, 2.478105], [3.481294, 5.904236, 4.123089], [3.480888, 3.580545, 3.554565], [1.719965, 4.342406, 12.908825], [3.474213, 5.826307, 11.80816], [5.251695, 7.430761, 11.162631], [5.216171, 5.085732, 10.406658], [3.475761, 6.684363, 9.598291], [3.476416, 4.336756, 8.851309], [5.21326, 5.889055, 8.078692], [3.477917, 7.452745, 7.277041], [3.478549, 5.118092, 6.505678], [5.217227, 6.662177, 5.769588], [5.220109, 4.365698, 4.950427], [5.262207, 2.005295, 14.021886], [6.944489, 3.557046, 14.582567], [5.20584, 5.070199, 15.416657], [5.203076, 2.776093, 16.2567], [6.941833, 4.306032, 16.945093], [3.462405, 2.011844, 17.779013], [5.229834, 2.053254, 0.860506], [6.969101, 3.613782, 1.38237], [6.964288, 1.226539, 2.480888], [5.220416, 2.016656, 4.117704], [5.219843, 7.465669, 3.562287], [3.469874, 8.228244, 12.909046], [5.271173, 2.017647, 11.812457], [6.952189, 3.572689, 11.216847], [6.953227, 1.210068, 10.379393], [5.2151, 2.794147, 9.582418], [5.213368, 8.229088, 8.83011], [6.955496, 2.004401, 8.067735], [5.21568, 3.567747, 7.273047], [5.217921, 1.231925, 6.49976], [6.957614, 2.776186, 5.764183], [6.958573, 0.47638, 4.952296], [6.943945, 5.86742, 14.009998], [1.686563, 7.412252, 14.639102], [6.943326, 8.973047, 15.447375], [6.942408, 6.655707, 16.26176], [1.726729, 8.197617, 16.955139], [5.199122, 5.890546, 17.762249], [6.968618, 5.941065, 0.862776], [1.752406, 7.501788, 1.391135], [1.749135, 5.114168, 2.478047], [6.959754, 5.904463, 4.119496], [6.95923, 3.578901, 3.555399], [5.219707, 4.342409, 12.908721], [6.95268, 5.88086, 11.821238], [1.69623, 7.430621, 11.161819], [1.733546, 5.085534, 10.406691], [6.954118, 6.672172, 9.575843], [6.95479, 4.337031, 8.836733], [1.740804, 5.889068, 8.078722], [6.956344, 7.454727, 7.271976], [6.957019, 5.11996, 6.504463], [1.741133, 6.662183, 5.769557], [1.740251, 4.365652, 4.950385]]}}, {"cell": "Σ5(210) tilt boundary with one Ag", "site": "in place of one Ni, 0.3 Å from site 2, 15 neighbours at 2.48–3.23 Å and the next at 3.49", "energy_from_the_grain_eV": -0.607, "dft_version": "0.2.0", "k_mesh": [5, 4, 2], "energy_eV": -516133.4148382065, "stress_GPa": [[0.7666, 0.0027, -0.1373], [0.0027, 1.6514, 0.4411], [-0.1373, 0.4411, -1.2521]], "total_site_moment_bohr_magnetons": 70.76, "start_made_by": "relaxation in the learned potential PET-OMat", "start_angstrom": {"symbols": ["Ni", "Ag", "Ni", "Ni", "Ni", "Ni", "Ni", "Ni", "Ni", "Ni", "Ni", "Ni", "Ni", "Ni", "Ni", "Ni", "Ni", "Ni", "Ni", "Ni", "Ni", "Ni", "Ni", "Ni", "Ni", "Ni", "Ni", "Ni", "Ni", "Ni", "Ni", "Ni", "Ni", "Ni", "Ni", "Ni", "Ni", "Ni", "Ni", "Ni", "Ni", "Ni", "Ni", "Ni", "Ni", "Ni", "Ni", "Ni", "Ni", "Ni", "Ni", "Ni", "Ni", "Ni", "Ni", "Ni", "Ni", "Ni", "Ni", "Ni", "Ni", "Ni", "Ni", "Ni", "Ni", "Ni", "Ni", "Ni", "Ni", "Ni", "Ni", "Ni", "Ni", "Ni", "Ni", "Ni", "Ni", "Ni", "Ni", "Ni", "Ni", "Ni", "Ni", "Ni", "Ni", "Ni", "Ni", "Ni"], "cell": [[6.9568, 0.0, 0.0], [0.0, 7.777939, 0.0], [-0.028987, 1.490772, 17.769768]], "positions": [[1.593312, 1.770421, 14.026918], [3.468467, 3.390874, 14.229433], [1.726506, 4.997449, 15.412332], [1.716258, 2.665312, 16.226768], [3.46385, 4.197492, 16.917863], [6.94128, 1.910227, 17.786297], [1.753514, 1.954792, 0.826471], [3.490937, 3.501243, 1.38888], [3.485349, 1.200118, 2.478704], [1.743204, 2.05368, 4.119865], [1.740169, 7.509344, 3.56877], [6.948008, 8.155531, 12.89546], [1.738775, 2.107692, 11.866606], [3.474174, 3.651399, 11.241498], [3.475233, 1.297842, 10.437549], [1.740579, 2.864225, 9.609588], [1.738448, 8.302708, 8.863322], [3.477028, 2.068599, 8.092962], [1.739567, 3.626912, 7.288827], [1.738926, 1.289162, 6.51807], [3.479086, 2.82558, 5.775877], [3.480034, 0.521115, 4.962571], [3.464503, 5.899045, 13.99836], [5.226357, 7.316066, 14.589463], [3.464793, 8.828457, 15.407271], [3.464054, 6.544574, 16.260114], [5.187103, 8.087399, 16.958392], [1.72606, 5.786998, 17.771211], [3.490211, 5.840973, 0.863106], [5.223085, 7.410493, 1.395981], [5.227973, 5.0856, 2.485192], [3.481109, 5.942977, 4.1153], [3.480501, 3.619954, 3.564009], [1.629693, 4.491308, 12.819225], [3.474247, 5.962485, 11.817851], [5.199017, 7.537422, 11.241135], [5.212899, 5.183771, 10.39362], [3.475686, 6.765402, 9.596443], [3.476418, 4.410758, 8.8518], [5.215876, 5.963017, 8.080055], [3.477866, 7.519659, 7.286609], [3.478551, 5.17792, 6.512316], [5.218418, 6.715737, 5.773158], [5.219402, 4.408653, 4.96182], [5.338889, 1.766909, 14.027317], [6.943138, 3.468986, 14.52712], [5.203244, 4.998508, 15.412021], [5.211952, 2.664968, 16.226545], [6.941788, 4.202222, 16.923206], [3.462842, 1.905979, 17.746914], [5.227065, 1.954778, 0.826206], [6.969363, 3.5091, 1.38723], [6.963769, 1.204197, 2.482313], [5.218896, 2.053672, 4.12006], [5.22061, 7.509465, 3.568784], [3.469461, 8.263966, 12.929382], [5.210079, 2.107894, 11.866635], [6.952504, 3.634297, 11.195066], [6.953543, 1.284549, 10.441782], [5.210944, 2.864192, 9.60947], [5.214501, 8.302557, 8.863318], [6.955401, 2.068956, 8.097984], [5.216173, 3.62701, 7.288845], [5.218106, 1.289065, 6.518157], [6.957407, 2.825365, 5.778536], [6.958502, 0.522635, 4.962096], [6.944835, 5.80101, 14.019834], [1.704931, 7.317747, 14.590205], [6.943542, 8.843996, 15.508066], [6.942673, 6.550667, 16.266013], [1.740139, 8.087398, 16.958726], [5.199606, 5.786944, 17.771122], [6.968435, 5.848041, 0.853643], [1.758668, 7.410358, 1.396019], [1.742772, 5.085804, 2.485306], [6.959438, 5.941859, 4.117338], [6.958827, 3.615696, 3.56601], [5.310474, 4.490929, 12.817372], [6.952147, 5.984855, 11.80098], [1.74833, 7.537373, 11.241057], [1.737391, 5.18355, 10.394244], [6.95423, 6.767186, 9.592239], [6.954966, 4.411237, 8.844816], [1.738235, 5.962913, 8.080163], [6.95636, 7.52074, 7.285881], [6.956961, 5.178098, 6.511837], [1.739772, 6.715687, 5.7732], [1.740808, 4.408613, 4.961782]]}, "relaxed_by_dft_angstrom": {"symbols": ["Ni", "Ag", "Ni", "Ni", "Ni", "Ni", "Ni", "Ni", "Ni", "Ni", "Ni", "Ni", "Ni", "Ni", "Ni", "Ni", "Ni", "Ni", "Ni", "Ni", "Ni", "Ni", "Ni", "Ni", "Ni", "Ni", "Ni", "Ni", "Ni", "Ni", "Ni", "Ni", "Ni", "Ni", "Ni", "Ni", "Ni", "Ni", "Ni", "Ni", "Ni", "Ni", "Ni", "Ni", "Ni", "Ni", "Ni", "Ni", "Ni", "Ni", "Ni", "Ni", "Ni", "Ni", "Ni", "Ni", "Ni", "Ni", "Ni", "Ni", "Ni", "Ni", "Ni", "Ni", "Ni", "Ni", "Ni", "Ni", "Ni", "Ni", "Ni", "Ni", "Ni", "Ni", "Ni", "Ni", "Ni", "Ni", "Ni", "Ni", "Ni", "Ni", "Ni", "Ni", "Ni", "Ni", "Ni", "Ni"], "cell": [[6.9568, 0.0, 0.0], [0.0, 7.777939, 0.0], [-0.028987, 1.490772, 17.769768]], "positions": [[1.597822, 1.785939, 14.024591], [3.466817, 3.401727, 14.243905], [1.723969, 5.007105, 15.411309], [1.712152, 2.667618, 16.235168], [3.463291, 4.20017, 16.91759], [6.940621, 1.914332, 17.78313], [1.752677, 1.962907, 0.830199], [3.490787, 3.509169, 1.386437], [3.485566, 1.201392, 2.476927], [1.742595, 2.049462, 4.119966], [1.741359, 7.505729, 3.567496], [6.947166, 8.149821, 12.903208], [1.741224, 2.095423, 11.863448], [3.474375, 3.635631, 11.239629], [3.474736, 1.290144, 10.437335], [1.739815, 2.86189, 9.608949], [1.738358, 8.30003, 8.865283], [3.477085, 2.06596, 8.094347], [1.739553, 3.6254, 7.289706], [1.739373, 1.287916, 6.518994], [3.479271, 2.825682, 5.777029], [3.480299, 0.519895, 4.961692], [3.465173, 5.922479, 13.996779], [5.229182, 7.329302, 14.582837], [3.464643, 8.830078, 15.409175], [3.463646, 6.548895, 16.262226], [5.189154, 8.089286, 16.956109], [1.723864, 5.79237, 17.771366], [3.489988, 5.850033, 0.861885], [5.22313, 7.413651, 1.393736], [5.226482, 5.084441, 2.483819], [3.481358, 5.938124, 4.11437], [3.481108, 3.612717, 3.563099], [1.630822, 4.491984, 12.813018], [3.474732, 5.95195, 11.816512], [5.200443, 7.525621, 11.241082], [5.212927, 5.174576, 10.399056], [3.475699, 6.759519, 9.596383], [3.476356, 4.409043, 8.854765], [5.216796, 5.959656, 8.081934], [3.478024, 7.517181, 7.286701], [3.478689, 5.176632, 6.513146], [5.218605, 6.715726, 5.773185], [5.21905, 4.407512, 4.960606], [5.33404, 1.785489, 14.024649], [6.944285, 3.474288, 14.522191], [5.205558, 5.007552, 15.411063], [5.215276, 2.667562, 16.23509], [6.941542, 4.209323, 16.923002], [3.462366, 1.911377, 17.748457], [5.227525, 1.962899, 0.830179], [6.969143, 3.512492, 1.386561], [6.963818, 1.201288, 2.479607], [5.22013, 2.049495, 4.119966], [5.220778, 7.505719, 3.567532], [3.470157, 8.255329, 12.924994], [5.20832, 2.094429, 11.86251], [6.952632, 3.621021, 11.201959], [6.953807, 1.279704, 10.444811], [5.211992, 2.861681, 9.60869], [5.214652, 8.30011, 8.865126], [6.955592, 2.066067, 8.096633], [5.216443, 3.625423, 7.289722], [5.217993, 1.287937, 6.518982], [6.957652, 2.8248, 5.778562], [6.958707, 0.520787, 4.961207], [6.94418, 5.809076, 14.021145], [1.701962, 7.329314, 14.583153], [6.943201, 8.853111, 15.498291], [6.942047, 6.558423, 16.263483], [1.737277, 8.089191, 16.956204], [5.200812, 5.792453, 17.771323], [6.968365, 5.854001, 0.857437], [1.758232, 7.413667, 1.393734], [1.744486, 5.084503, 2.483849], [6.959766, 5.938187, 4.1157], [6.959568, 3.61349, 3.566018], [5.309848, 4.488506, 12.811592], [6.951559, 5.974912, 11.79864], [1.747006, 7.525597, 11.242513], [1.73688, 5.174872, 10.399771], [6.954385, 6.765839, 9.593979], [6.954975, 4.408701, 8.849783], [1.73747, 5.9596, 8.081982], [6.956446, 7.518342, 7.286377], [6.957058, 5.176442, 6.513442], [1.73995, 6.715723, 5.773206], [1.741577, 4.407515, 4.960659]]}}, {"cell": "Σ5(210) tilt boundary with one Ag", "site": "in place of one Ni, 0.3 Å from site 2, 11 neighbours at 2.49–2.81 Å and the next at 3.03", "energy_from_the_grain_eV": -0.559, "dft_version": "0.2.0", "k_mesh": [5, 4, 2], "energy_eV": -516133.3653122431, "stress_GPa": [[0.7724, -0.0026, -0.1357], [-0.0026, 1.6478, -0.4975], [-0.1357, -0.4975, -1.3402]], "total_site_moment_bohr_magnetons": 70.76, "start_made_by": "relaxation in the learned potential PET-OMat", "start_angstrom": {"symbols": ["Ni", "Ni", "Ni", "Ni", "Ni", "Ni", "Ni", "Ni", "Ni", "Ni", "Ni", "Ni", "Ni", "Ni", "Ni", "Ni", "Ni", "Ni", "Ni", "Ni", "Ni", "Ni", "Ni", "Ni", "Ni", "Ni", "Ni", "Ni", "Ni", "Ni", "Ni", "Ag", "Ni", "Ni", "Ni", "Ni", "Ni", "Ni", "Ni", "Ni", "Ni", "Ni", "Ni", "Ni", "Ni", "Ni", "Ni", "Ni", "Ni", "Ni", "Ni", "Ni", "Ni", "Ni", "Ni", "Ni", "Ni", "Ni", "Ni", "Ni", "Ni", "Ni", "Ni", "Ni", "Ni", "Ni", "Ni", "Ni", "Ni", "Ni", "Ni", "Ni", "Ni", "Ni", "Ni", "Ni", "Ni", "Ni", "Ni", "Ni", "Ni", "Ni", "Ni", "Ni", "Ni", "Ni", "Ni", "Ni"], "cell": [[6.9568, 0.0, 0.0], [0.0, 7.777939, 0.0], [-0.028987, 1.490772, 17.769768]], "positions": [[1.725126, 1.900412, 14.014783], [3.465514, 3.463166, 14.524357], [1.726386, 4.993812, 15.388466], [1.726968, 2.688738, 16.227663], [3.463193, 4.216452, 16.907884], [6.941079, 1.920097, 17.762557], [1.768611, 1.953194, 0.82223], [3.490786, 3.528472, 1.366152], [3.485227, 1.176739, 2.490909], [1.720612, 2.082547, 4.172962], [1.599732, 7.62799, 3.568898], [6.947978, 8.234782, 12.913591], [1.734347, 2.043139, 11.840292], [3.474244, 3.604976, 11.252272], [3.475369, 1.256493, 10.439303], [1.734448, 2.849602, 9.62111], [1.739489, 8.283851, 8.880582], [3.477449, 2.06527, 8.120258], [1.74268, 3.636858, 7.310764], [1.751806, 1.302606, 6.55476], [3.479544, 2.854817, 5.806237], [3.480648, 0.575917, 4.963841], [3.464743, 5.792702, 14.005347], [5.205843, 7.354153, 14.526959], [3.464541, 8.889043, 15.401792], [3.463539, 6.580968, 16.215529], [5.199015, 8.113096, 16.917211], [1.723745, 5.794091, 17.71928], [3.49017, 5.837548, 0.822026], [5.22662, 7.382969, 1.400662], [5.339737, 4.990264, 2.383682], [3.48332, 6.012753, 3.827606], [3.479142, 3.505634, 3.544417], [1.731774, 4.345599, 12.904878], [3.474896, 5.931217, 11.831812], [5.2135, 7.492998, 11.259269], [5.215934, 5.149047, 10.428739], [3.475964, 6.738557, 9.613602], [3.476796, 4.39876, 8.87802], [5.213511, 5.955839, 8.096579], [3.478163, 7.517036, 7.29146], [3.478819, 5.191949, 6.524025], [5.225696, 6.737014, 5.778153], [5.217813, 4.404448, 4.971647], [5.205052, 1.900947, 14.014517], [6.944379, 3.461639, 14.520824], [5.202532, 4.99373, 15.387835], [5.200403, 2.688494, 16.22784], [6.941422, 4.213267, 16.898919], [3.46211, 1.902641, 17.757371], [5.210672, 1.952789, 0.821605], [6.967542, 3.495501, 1.345374], [6.964108, 1.297365, 2.455578], [5.240967, 2.083694, 4.171854], [5.363435, 7.630195, 3.568663], [3.469422, 8.234002, 12.912623], [5.214895, 2.042674, 11.84029], [6.952431, 3.605526, 11.255032], [6.953909, 1.256641, 10.436598], [5.217765, 2.849676, 9.621069], [5.21402, 8.283608, 8.880622], [6.955666, 2.064621, 8.111689], [5.213702, 3.637195, 7.31079], [5.205854, 1.302454, 6.554699], [6.957645, 2.854155, 5.809707], [6.958745, 0.56157, 5.061033], [6.943571, 5.787154, 14.004534], [1.725302, 7.35423, 14.527542], [6.942737, 8.891967, 15.408587], [6.942117, 6.580299, 16.205451], [1.727365, 8.112945, 16.917519], [5.200739, 5.794284, 17.718385], [6.968735, 5.856284, 0.766881], [1.754495, 7.382345, 1.401408], [1.632766, 4.986553, 2.386027], [6.959054, 5.935523, 4.13687], [6.959629, 3.61207, 3.565924], [5.207123, 4.345066, 12.904878], [6.952956, 5.931086, 11.834021], [1.734826, 7.492905, 11.259373], [1.735083, 5.148738, 10.429181], [6.954645, 6.736602, 9.619547], [6.955289, 4.399947, 8.870166], [1.741111, 5.955613, 8.096641], [6.956613, 7.517137, 7.324165], [6.957102, 5.189726, 6.527262], [1.73303, 6.736754, 5.778267], [1.742748, 4.405111, 4.972136]]}, "relaxed_by_dft_angstrom": {"symbols": ["Ni", "Ni", "Ni", "Ni", "Ni", "Ni", "Ni", "Ni", "Ni", "Ni", "Ni", "Ni", "Ni", "Ni", "Ni", "Ni", "Ni", "Ni", "Ni", "Ni", "Ni", "Ni", "Ni", "Ni", "Ni", "Ni", "Ni", "Ni", "Ni", "Ni", "Ni", "Ag", "Ni", "Ni", "Ni", "Ni", "Ni", "Ni", "Ni", "Ni", "Ni", "Ni", "Ni", "Ni", "Ni", "Ni", "Ni", "Ni", "Ni", "Ni", "Ni", "Ni", "Ni", "Ni", "Ni", "Ni", "Ni", "Ni", "Ni", "Ni", "Ni", "Ni", "Ni", "Ni", "Ni", "Ni", "Ni", "Ni", "Ni", "Ni", "Ni", "Ni", "Ni", "Ni", "Ni", "Ni", "Ni", "Ni", "Ni", "Ni", "Ni", "Ni", "Ni", "Ni", "Ni", "Ni", "Ni", "Ni"], "cell": [[6.9568, 0.0, 0.0], [0.0, 7.777939, 0.0], [-0.028987, 1.490772, 17.769768]], "positions": [[1.725722, 1.910105, 14.014224], [3.465635, 3.472165, 14.523239], [1.725671, 4.999602, 15.389292], [1.726176, 2.690635, 16.229657], [3.462829, 4.220239, 16.907519], [6.940878, 1.921816, 17.763494], [1.767226, 1.961263, 0.822501], [3.490739, 3.533263, 1.365761], [3.486251, 1.185182, 2.485198], [1.718316, 2.076808, 4.164894], [1.609398, 7.618436, 3.566609], [6.947855, 8.234869, 12.912859], [1.734341, 2.037502, 11.838867], [3.474108, 3.598358, 11.253749], [3.475248, 1.252206, 10.439611], [1.734972, 2.847961, 9.621192], [1.738515, 8.282635, 8.879567], [3.477307, 2.062852, 8.118893], [1.74151, 3.633693, 7.310992], [1.750337, 1.301065, 6.552324], [3.479291, 2.8541, 5.806373], [3.480351, 0.577644, 4.964721], [3.465246, 5.800797, 14.00629], [5.204988, 7.362667, 14.528189], [3.464394, 8.894968, 15.401141], [3.46325, 6.582776, 16.219735], [5.19894, 8.114471, 16.916375], [1.723719, 5.799728, 17.723903], [3.490284, 5.850388, 0.820312], [5.226699, 7.390879, 1.397842], [5.336612, 4.986755, 2.37696], [3.48272, 6.004234, 3.841514], [3.480345, 3.490053, 3.542176], [1.730877, 4.345631, 12.905579], [3.474683, 5.92624, 11.831752], [5.213342, 7.485822, 11.260579], [5.215906, 5.144494, 10.43061], [3.476129, 6.736527, 9.613542], [3.476673, 4.396266, 8.879492], [5.214601, 5.952642, 8.098489], [3.478276, 7.515578, 7.290493], [3.478821, 5.189106, 6.528941], [5.230526, 6.736652, 5.783955], [5.221177, 4.399628, 4.971547], [5.20476, 1.909978, 14.014234], [6.94399, 3.470317, 14.521035], [5.203211, 4.999566, 15.389285], [5.200752, 2.690545, 16.22955], [6.941467, 4.213881, 16.900846], [3.461868, 1.907188, 17.756737], [5.212145, 1.961269, 0.821274], [6.967759, 3.499825, 1.343767], [6.963248, 1.296572, 2.461687], [5.243912, 2.077055, 4.164269], [5.35399, 7.619223, 3.566647], [3.4695, 8.23516, 12.911415], [5.215113, 2.037598, 11.838885], [6.952545, 3.598091, 11.256777], [6.953596, 1.252163, 10.437698], [5.21725, 2.848008, 9.621162], [5.214814, 8.282689, 8.879512], [6.955718, 2.062824, 8.112774], [5.214776, 3.633601, 7.310971], [5.207278, 1.301115, 6.552055], [6.95775, 2.84717, 5.805008], [6.958963, 0.5565, 5.04983], [6.943582, 5.798301, 14.006586], [1.726154, 7.362691, 14.52812], [6.942923, 8.89527, 15.405275], [6.942012, 6.583083, 16.212312], [1.727075, 8.114342, 16.916724], [5.200327, 5.79997, 17.72317], [6.968565, 5.863045, 0.775477], [1.754802, 7.390034, 1.398771], [1.635921, 4.983332, 2.378649], [6.95968, 5.936682, 4.12959], [6.959923, 3.611124, 3.566763], [5.208147, 4.345723, 12.905511], [6.95315, 5.925058, 11.833798], [1.73485, 7.485816, 11.260543], [1.734572, 5.144486, 10.430601], [6.95447, 6.736058, 9.619601], [6.95511, 4.398352, 8.871316], [1.740042, 5.952683, 8.098483], [6.956459, 7.515315, 7.32066], [6.957114, 5.183114, 6.527769], [1.728351, 6.736557, 5.783977], [1.73971, 4.400259, 4.971799]]}}, {"cell": "clean Σ9(221) tilt boundary", "dft_version": "0.2.0", "k_mesh": [5, 5, 2], "energy_eV": -561138.5082560682, "stress_GPa": [[1.4584, -0.0, 0.0], [-0.0, -0.1694, -0.0], [0.0, -0.0, -0.5328]], "total_site_moment_bohr_magnetons": 76.3, "start_made_by": "relaxation in the learned potential PET-OMat", "start_angstrom": {"symbols": ["Ni", "Ni", "Ni", "Ni", "Ni", "Ni", "Ni", "Ni", "Ni", "Ni", "Ni", "Ni", "Ni", "Ni", "Ni", "Ni", "Ni", "Ni", "Ni", "Ni", "Ni", "Ni", "Ni", "Ni", "Ni", "Ni", "Ni", "Ni", "Ni", "Ni", "Ni", "Ni", "Ni", "Ni", "Ni", "Ni", "Ni", "Ni", "Ni", "Ni", "Ni", "Ni", "Ni", "Ni", "Ni", "Ni", "Ni", "Ni", "Ni", "Ni", "Ni", "Ni", "Ni", "Ni", "Ni", "Ni", "Ni", "Ni", "Ni", "Ni", "Ni", "Ni", "Ni", "Ni", "Ni", "Ni", "Ni", "Ni", "Ni", "Ni", "Ni", "Ni", "Ni", "Ni", "Ni", "Ni", "Ni", "Ni", "Ni", "Ni", "Ni", "Ni", "Ni", "Ni", "Ni", "Ni", "Ni", "Ni", "Ni", "Ni", "Ni", "Ni", "Ni", "Ni", "Ni", "Ni"], "cell": [[7.378801, -0.0, -0.0], [0.0, 7.378801, -0.0], [0.0, 0.0, 19.057389]], "positions": [[3.07473, 4.954453, 14.376013], [4.304531, 1.265053, 15.427289], [3.07473, 3.251976, 15.909833], [4.304531, 5.379614, 16.408877], [3.07473, 7.372618, 17.054974], [4.304531, 2.057032, 17.678856], [3.07473, 4.133414, 18.191449], [4.304531, 6.157367, 18.790021], [0.61513, 0.814702, 0.331964], [1.84493, 2.904012, 0.885254], [0.61513, 4.940148, 1.484586], [1.84493, 6.964101, 2.083158], [0.61513, 1.661682, 2.595752], [1.84493, 3.724896, 3.219634], [0.61513, 5.717901, 3.86573], [1.84493, 0.466738, 4.364774], [1.84493, 6.941376, 13.893469], [3.07473, 1.690213, 13.394425], [1.84493, 3.683218, 12.748328], [3.07473, 5.746432, 12.124446], [1.84493, 0.444014, 11.611853], [3.07473, 2.467966, 11.013281], [1.84493, 4.504102, 10.413949], [3.07473, 6.593412, 9.860659], [1.84493, 1.250748, 9.261327], [3.07473, 3.2747, 8.662755], [1.84493, 5.351082, 8.150161], [3.07473, 0.035496, 7.526279], [1.84493, 2.0285, 6.880183], [3.07473, 4.156139, 6.381139], [1.84493, 6.143061, 5.898594], [3.07473, 2.453661, 4.847318], [5.534331, 4.954453, 14.376013], [6.764131, 1.265053, 15.427289], [5.534331, 3.251976, 15.909833], [6.764131, 5.379614, 16.408877], [5.534331, 7.372618, 17.054974], [6.764131, 2.057032, 17.678856], [5.534331, 4.133414, 18.191449], [6.764131, 6.157367, 18.790021], [3.07473, 0.814702, 0.331964], [4.304531, 2.904012, 0.885254], [3.07473, 4.940148, 1.484586], [4.304531, 6.964101, 2.083158], [3.07473, 1.661682, 2.595752], [4.304531, 3.724896, 3.219634], [3.07473, 5.717901, 3.86573], [4.304531, 0.466738, 4.364774], [4.304531, 6.941376, 13.893469], [5.534331, 1.690213, 13.394425], [4.304531, 3.683218, 12.748328], [5.534331, 5.746432, 12.124446], [4.304531, 0.444014, 11.611853], [5.534331, 2.467966, 11.013281], [4.304531, 4.504102, 10.413949], [5.534331, 6.593412, 9.860659], [4.304531, 1.250748, 9.261327], [5.534331, 3.2747, 8.662755], [4.304531, 5.351082, 8.150161], [5.534331, 0.035496, 7.526279], [4.304531, 2.0285, 6.880183], [5.534331, 4.156139, 6.381139], [4.304531, 6.143061, 5.898594], [5.534331, 2.453661, 4.847318], [0.61513, 4.954453, 14.376013], [1.84493, 1.265053, 15.427289], [0.61513, 3.251976, 15.909833], [1.84493, 5.379614, 16.408877], [0.61513, 7.372618, 17.054974], [1.84493, 2.057032, 17.678856], [0.61513, 4.133414, 18.191449], [1.84493, 6.157367, 18.790021], [5.534331, 0.814702, 0.331964], [6.764131, 2.904012, 0.885254], [5.534331, 4.940148, 1.484586], [6.764131, 6.964101, 2.083158], [5.534331, 1.661682, 2.595752], [6.764131, 3.724896, 3.219634], [5.534331, 5.717901, 3.86573], [6.764131, 0.466738, 4.364774], [6.764131, 6.941376, 13.893469], [0.61513, 1.690213, 13.394425], [6.764131, 3.683218, 12.748328], [0.61513, 5.746432, 12.124446], [6.764131, 0.444014, 11.611853], [0.61513, 2.467966, 11.013281], [6.764131, 4.504102, 10.413949], [0.61513, 6.593412, 9.860659], [6.764131, 1.250748, 9.261327], [0.61513, 3.2747, 8.662755], [6.764131, 5.351082, 8.150161], [0.61513, 0.035496, 7.526279], [6.764131, 2.0285, 6.880183], [0.61513, 4.156139, 6.381139], [6.764131, 6.143061, 5.898594], [0.61513, 2.453661, 4.847318]]}, "relaxed_by_dft_angstrom": {"symbols": ["Ni", "Ni", "Ni", "Ni", "Ni", "Ni", "Ni", "Ni", "Ni", "Ni", "Ni", "Ni", "Ni", "Ni", "Ni", "Ni", "Ni", "Ni", "Ni", "Ni", "Ni", "Ni", "Ni", "Ni", "Ni", "Ni", "Ni", "Ni", "Ni", "Ni", "Ni", "Ni", "Ni", "Ni", "Ni", "Ni", "Ni", "Ni", "Ni", "Ni", "Ni", "Ni", "Ni", "Ni", "Ni", "Ni", "Ni", "Ni", "Ni", "Ni", "Ni", "Ni", "Ni", "Ni", "Ni", "Ni", "Ni", "Ni", "Ni", "Ni", "Ni", "Ni", "Ni", "Ni", "Ni", "Ni", "Ni", "Ni", "Ni", "Ni", "Ni", "Ni", "Ni", "Ni", "Ni", "Ni", "Ni", "Ni", "Ni", "Ni", "Ni", "Ni", "Ni", "Ni", "Ni", "Ni", "Ni", "Ni", "Ni", "Ni", "Ni", "Ni", "Ni", "Ni", "Ni", "Ni"], "cell": [[7.378801, 0.0, 0.0], [0.0, 7.378801, 0.0], [0.0, 0.0, 19.057389]], "positions": [[3.07473, 4.957067, 14.374823], [4.304531, 1.267666, 15.428479], [3.07473, 3.258985, 15.918489], [4.304531, 5.375549, 16.419784], [3.07473, 7.376169, 17.06123], [4.304531, 2.056796, 17.678115], [3.07473, 4.130511, 18.196071], [4.304531, 6.160526, 18.795124], [0.61513, 0.817953, 0.330651], [1.84493, 2.90076, 0.886568], [0.61513, 4.936989, 1.479484], [1.84493, 6.967003, 2.078536], [0.61513, 1.661918, 2.596492], [1.84493, 3.721346, 3.213377], [0.61513, 5.721965, 3.854824], [1.84493, 0.459728, 4.356119], [1.84493, 6.948386, 13.884813], [3.07473, 1.686149, 13.383518], [1.84493, 3.686769, 12.742072], [3.07473, 5.746197, 12.125187], [1.84493, 0.441111, 11.607231], [3.07473, 2.471125, 11.008178], [1.84493, 4.507354, 10.415262], [3.07473, 6.590161, 9.859345], [1.84493, 1.247589, 9.266429], [3.07473, 3.277603, 8.667377], [1.84493, 5.351318, 8.149421], [3.07473, 0.031945, 7.532536], [1.84493, 2.032565, 6.891089], [3.07473, 4.149129, 6.389794], [1.84493, 6.140448, 5.899784], [3.07473, 2.451047, 4.846129], [5.534331, 4.957067, 14.374823], [6.764131, 1.267666, 15.428479], [5.534331, 3.258985, 15.918489], [6.764131, 5.375549, 16.419784], [5.534331, 7.376169, 17.06123], [6.764131, 2.056796, 17.678115], [5.534331, 4.130511, 18.196071], [6.764131, 6.160526, 18.795124], [3.07473, 0.817953, 0.330651], [4.304531, 2.90076, 0.886568], [3.07473, 4.936989, 1.479484], [4.304531, 6.967003, 2.078536], [3.07473, 1.661918, 2.596492], [4.304531, 3.721346, 3.213377], [3.07473, 5.721965, 3.854824], [4.304531, 0.459728, 4.356119], [4.304531, 6.948386, 13.884813], [5.534331, 1.686149, 13.383518], [4.304531, 3.686769, 12.742072], [5.534331, 5.746197, 12.125187], [4.304531, 0.441111, 11.607231], [5.534331, 2.471125, 11.008178], [4.304531, 4.507354, 10.415262], [5.534331, 6.590161, 9.859345], [4.304531, 1.247589, 9.266429], [5.534331, 3.277603, 8.667377], [4.304531, 5.351318, 8.149421], [5.534331, 0.031945, 7.532536], [4.304531, 2.032565, 6.891089], [5.534331, 4.149129, 6.389794], [4.304531, 6.140448, 5.899784], [5.534331, 2.451047, 4.846129], [0.61513, 4.957067, 14.374823], [1.84493, 1.267666, 15.428479], [0.61513, 3.258985, 15.918489], [1.84493, 5.375549, 16.419784], [0.61513, 7.376169, 17.06123], [1.84493, 2.056796, 17.678115], [0.61513, 4.130511, 18.196071], [1.84493, 6.160526, 18.795124], [5.534331, 0.817953, 0.330651], [6.764131, 2.90076, 0.886568], [5.534331, 4.936989, 1.479484], [6.764131, 6.967003, 2.078536], [5.534331, 1.661918, 2.596492], [6.764131, 3.721346, 3.213377], [5.534331, 5.721965, 3.854824], [6.764131, 0.459728, 4.356119], [6.764131, 6.948386, 13.884813], [0.61513, 1.686149, 13.383518], [6.764131, 3.686769, 12.742072], [0.61513, 5.746197, 12.125187], [6.764131, 0.441111, 11.607231], [0.61513, 2.471125, 11.008178], [6.764131, 4.507354, 10.415262], [0.61513, 6.590161, 9.859345], [6.764131, 1.247589, 9.266429], [0.61513, 3.277603, 8.667377], [6.764131, 5.351318, 8.149421], [0.61513, 0.031945, 7.532536], [6.764131, 2.032565, 6.891089], [0.61513, 4.149129, 6.389794], [6.764131, 6.140448, 5.899784], [0.61513, 2.451047, 4.846129]]}}, {"cell": "Σ9(221) tilt boundary with one Ag", "site": "in place of one Ni, 0.2 Å from site 2, with like sites only 2.46 Å apart, 11 neighbours at 2.38–2.76 Å and the next at 3.22", "energy_from_the_grain_eV": -0.404, "dft_version": "0.2.0", "k_mesh": [5, 5, 2], "energy_eV": -562896.2402762804, "stress_GPa": [[0.3914, -0.0, -0.0], [-0.0, -1.5023, 0.3346], [-0.0, 0.3346, -1.7207]], "total_site_moment_bohr_magnetons": 75.08, "start_made_by": "relaxation in the learned potential PET-OMat", "start_angstrom": {"symbols": ["Ni", "Ni", "Ni", "Ni", "Ni", "Ni", "Ni", "Ni", "Ni", "Ni", "Ni", "Ni", "Ni", "Ni", "Ni", "Ni", "Ni", "Ni", "Ni", "Ni", "Ni", "Ni", "Ni", "Ni", "Ni", "Ni", "Ni", "Ni", "Ni", "Ni", "Ni", "Ni", "Ni", "Ni", "Ni", "Ni", "Ni", "Ni", "Ni", "Ni", "Ni", "Ni", "Ni", "Ni", "Ni", "Ni", "Ni", "Ni", "Ni", "Ni", "Ni", "Ni", "Ni", "Ni", "Ni", "Ni", "Ni", "Ni", "Ni", "Ni", "Ni", "Ni", "Ni", "Ni", "Ni", "Ni", "Ag", "Ni", "Ni", "Ni", "Ni", "Ni", "Ni", "Ni", "Ni", "Ni", "Ni", "Ni", "Ni", "Ni", "Ni", "Ni", "Ni", "Ni", "Ni", "Ni", "Ni", "Ni", "Ni", "Ni", "Ni", "Ni", "Ni", "Ni", "Ni", "Ni"], "cell": [[7.378801, 0.0, 0.0], [0.0, 7.378801, 0.0], [0.0, 0.0, 19.057389]], "positions": [[3.06597, 5.010232, 14.398381], [4.305475, 1.180957, 15.470234], [3.130137, 3.211064, 15.893383], [4.305475, 5.339622, 16.451945], [3.089634, 7.334256, 17.14058], [4.305475, 2.027024, 17.702259], [3.070821, 4.094442, 18.199751], [4.305475, 6.110846, 18.844364], [0.616074, 0.796805, 0.35685], [1.84501, 2.880697, 0.898395], [0.616074, 4.907877, 1.51283], [1.845322, 6.94282, 2.104588], [0.616074, 1.647558, 2.608781], [1.846111, 3.698151, 3.236978], [0.616074, 5.697972, 3.879602], [1.845703, 0.450793, 4.358094], [1.880774, 7.012289, 13.742942], [3.077768, 1.753125, 13.42806], [1.831415, 3.741788, 12.771213], [3.081746, 5.76381, 12.096947], [1.851278, 0.496223, 11.557181], [3.074207, 2.522915, 11.027093], [1.847262, 4.538185, 10.402169], [3.078774, 6.623511, 9.846741], [1.846965, 1.291914, 9.259888], [3.076264, 3.310933, 8.665569], [1.847365, 5.376544, 8.139736], [3.076772, 0.064599, 7.534531], [1.846403, 2.065879, 6.903596], [3.076581, 4.166807, 6.374066], [1.847167, 6.160933, 5.910699], [3.076991, 2.43145, 4.864875], [5.54498, 5.010232, 14.398381], [6.718939, 1.077702, 15.45688], [5.480812, 3.211064, 15.893383], [6.748183, 5.386067, 16.455169], [5.521315, 7.334256, 17.14058], [6.754647, 2.018813, 17.693932], [5.540128, 4.094442, 18.199751], [6.765343, 6.120016, 18.841229], [3.076937, 0.79166, 0.366416], [4.305475, 2.881526, 0.902185], [3.074148, 4.905238, 1.510505], [4.305475, 6.94224, 2.102496], [3.075505, 1.648285, 2.612298], [4.305475, 3.699525, 3.23673], [3.076114, 5.698481, 3.880583], [4.305475, 0.449041, 4.357705], [4.305475, 6.976282, 13.838681], [5.533181, 1.753125, 13.42806], [4.305475, 3.738812, 12.759356], [5.529203, 5.76381, 12.096947], [4.305475, 0.489308, 11.610009], [5.536742, 2.522915, 11.027093], [4.305475, 4.535061, 10.403374], [5.532175, 6.623511, 9.846741], [4.305475, 1.289024, 9.280369], [5.534685, 3.310933, 8.665569], [4.305475, 5.375604, 8.143182], [5.534177, 0.064599, 7.534531], [4.305475, 2.063161, 6.909588], [5.534368, 4.166807, 6.374066], [4.305475, 6.161574, 5.913241], [5.533958, 2.43145, 4.864875], [0.616074, 5.20107, 14.347825], [1.89201, 1.077702, 15.45688], [0.616074, 3.214254, 15.671372], [1.862766, 5.386067, 16.455169], [0.616074, 7.34638, 17.131374], [1.856302, 2.018813, 17.693932], [0.616074, 4.100399, 18.207913], [1.845606, 6.120016, 18.841229], [5.534012, 0.79166, 0.366416], [6.765939, 2.880697, 0.898395], [5.536801, 4.905238, 1.510505], [6.765627, 6.94282, 2.104588], [5.535444, 1.648285, 2.612298], [6.764838, 3.698151, 3.236978], [5.534835, 5.698481, 3.880583], [6.765246, 0.450793, 4.358094], [6.730175, 7.012289, 13.742942], [0.616074, 1.691879, 13.37237], [6.779534, 3.741788, 12.771213], [0.616074, 5.78823, 12.061757], [6.759671, 0.496223, 11.557181], [0.616074, 2.52418, 11.012411], [6.763687, 4.538185, 10.402169], [0.616074, 6.627853, 9.825114], [6.763984, 1.291914, 9.259888], [0.616074, 3.314077, 8.662203], [6.763584, 5.376544, 8.139736], [0.616074, 0.066834, 7.522624], [6.764546, 2.065879, 6.903596], [0.616074, 4.167895, 6.371224], [6.763782, 6.160933, 5.910699], [0.616074, 2.431427, 4.862862]]}, "relaxed_by_dft_angstrom": {"symbols": ["Ni", "Ni", "Ni", "Ni", "Ni", "Ni", "Ni", "Ni", "Ni", "Ni", "Ni", "Ni", "Ni", "Ni", "Ni", "Ni", "Ni", "Ni", "Ni", "Ni", "Ni", "Ni", "Ni", "Ni", "Ni", "Ni", "Ni", "Ni", "Ni", "Ni", "Ni", "Ni", "Ni", "Ni", "Ni", "Ni", "Ni", "Ni", "Ni", "Ni", "Ni", "Ni", "Ni", "Ni", "Ni", "Ni", "Ni", "Ni", "Ni", "Ni", "Ni", "Ni", "Ni", "Ni", "Ni", "Ni", "Ni", "Ni", "Ni", "Ni", "Ni", "Ni", "Ni", "Ni", "Ni", "Ni", "Ag", "Ni", "Ni", "Ni", "Ni", "Ni", "Ni", "Ni", "Ni", "Ni", "Ni", "Ni", "Ni", "Ni", "Ni", "Ni", "Ni", "Ni", "Ni", "Ni", "Ni", "Ni", "Ni", "Ni", "Ni", "Ni", "Ni", "Ni", "Ni", "Ni"], "cell": [[7.378801, 0.0, 0.0], [0.0, 7.378801, 0.0], [0.0, 0.0, 19.057389]], "positions": [[3.071394, 5.005712, 14.392078], [4.305475, 1.187358, 15.467452], [3.132239, 3.214794, 15.900221], [4.305475, 5.338778, 16.448988], [3.090013, 7.333745, 17.135788], [4.305475, 2.026407, 17.70444], [3.069092, 4.098392, 18.19875], [4.305475, 6.11135, 18.842386], [0.616074, 0.794619, 0.354787], [1.844998, 2.878615, 0.900597], [0.616074, 4.9101, 1.509395], [1.845294, 6.942237, 2.105065], [0.616074, 1.644081, 2.609085], [1.846122, 3.697617, 3.233708], [0.616074, 5.696678, 3.878289], [1.845829, 0.451936, 4.361001], [1.870881, 7.002332, 13.762791], [3.076131, 1.747148, 13.423783], [1.835123, 3.739579, 12.760794], [3.082397, 5.768281, 12.097937], [1.851593, 0.494321, 11.56719], [3.073804, 2.519553, 11.022815], [1.846478, 4.538452, 10.40166], [3.078509, 6.626697, 9.847735], [1.847393, 1.290996, 9.25953], [3.076233, 3.311428, 8.663951], [1.846803, 5.380086, 8.142236], [3.076661, 0.065993, 7.533051], [1.846327, 2.067472, 6.901628], [3.076408, 4.169438, 6.37686], [1.847149, 6.161265, 5.910146], [3.076326, 2.435184, 4.863228], [5.539555, 5.005712, 14.392078], [6.710933, 1.082769, 15.455379], [5.47871, 3.214794, 15.900221], [6.747545, 5.396332, 16.445704], [5.520936, 7.333745, 17.135788], [6.751265, 2.016893, 17.702722], [5.541857, 4.098392, 18.19875], [6.764313, 6.123662, 18.837537], [3.077966, 0.78942, 0.365708], [4.305475, 2.880794, 0.90191], [3.073289, 4.905952, 1.50851], [4.305475, 6.941205, 2.102978], [3.075946, 1.645374, 2.61324], [4.305475, 3.699254, 3.233279], [3.076165, 5.696363, 3.881903], [4.305475, 0.450251, 4.362834], [4.305475, 6.978038, 13.843508], [5.534818, 1.747148, 13.423783], [4.305475, 3.735682, 12.753401], [5.528552, 5.768281, 12.097937], [4.305475, 0.489506, 11.606999], [5.537145, 2.519553, 11.022815], [4.305475, 4.536207, 10.404437], [5.53244, 6.626697, 9.847735], [4.305475, 1.289031, 9.275271], [5.534716, 3.311428, 8.663951], [4.305475, 5.37818, 8.145199], [5.534288, 0.065993, 7.533051], [4.305475, 2.064838, 6.906176], [5.534541, 4.169438, 6.37686], [4.305475, 6.161104, 5.912891], [5.534623, 2.435184, 4.863228], [0.616074, 5.16966, 14.339268], [1.900016, 1.082769, 15.455379], [0.616074, 3.206478, 15.689886], [1.863405, 5.396332, 16.445704], [0.616074, 7.349991, 17.122421], [1.859684, 2.016893, 17.702722], [0.616074, 4.107346, 18.213401], [1.846637, 6.123662, 18.837537], [5.532983, 0.78942, 0.365708], [6.765951, 2.878615, 0.900597], [5.53766, 4.905952, 1.50851], [6.765655, 6.942237, 2.105065], [5.535003, 1.645374, 2.61324], [6.764827, 3.697617, 3.233708], [5.534784, 5.696363, 3.881903], [6.76512, 0.451936, 4.361001], [6.740068, 7.002332, 13.762791], [0.616074, 1.69501, 13.379835], [6.775826, 3.739579, 12.760794], [0.616074, 5.789056, 12.06186], [6.759356, 0.494321, 11.56719], [0.616074, 2.518685, 11.011296], [6.764471, 4.538452, 10.40166], [0.616074, 6.631793, 9.830119], [6.763556, 1.290996, 9.25953], [0.616074, 3.312811, 8.661195], [6.764146, 5.380086, 8.142236], [0.616074, 0.068075, 7.522945], [6.764622, 2.067472, 6.901628], [0.616074, 4.170316, 6.374073], [6.7638, 6.161265, 5.910146], [0.616074, 2.43478, 4.861271]]}}, {"cell": "Σ9(221) tilt boundary with one Ag", "site": "in place of one Ni, 0.2 Å from site 3, with like sites only 2.46 Å apart, 12 neighbours at 2.50–2.84 Å and the next at 3.22", "energy_from_the_grain_eV": -0.378, "dft_version": "0.2.0", "k_mesh": [5, 5, 2], "energy_eV": -562896.2025915046, "stress_GPa": [[0.0504, -0.0, -0.0], [-0.0, -1.0223, 0.4896], [-0.0, 0.4896, -2.0989]], "total_site_moment_bohr_magnetons": 75.2, "start_made_by": "relaxation in the learned potential PET-OMat", "start_angstrom": {"symbols": ["Ni", "Ni", "Ni", "Ni", "Ni", "Ni", "Ni", "Ni", "Ni", "Ni", "Ni", "Ni", "Ni", "Ni", "Ni", "Ni", "Ni", "Ni", "Ni", "Ni", "Ni", "Ni", "Ni", "Ni", "Ni", "Ni", "Ni", "Ni", "Ag", "Ni", "Ni", "Ni", "Ni", "Ni", "Ni", "Ni", "Ni", "Ni", "Ni", "Ni", "Ni", "Ni", "Ni", "Ni", "Ni", "Ni", "Ni", "Ni", "Ni", "Ni", "Ni", "Ni", "Ni", "Ni", "Ni", "Ni", "Ni", "Ni", "Ni", "Ni", "Ni", "Ni", "Ni", "Ni", "Ni", "Ni", "Ni", "Ni", "Ni", "Ni", "Ni", "Ni", "Ni", "Ni", "Ni", "Ni", "Ni", "Ni", "Ni", "Ni", "Ni", "Ni", "Ni", "Ni", "Ni", "Ni", "Ni", "Ni", "Ni", "Ni", "Ni", "Ni", "Ni", "Ni", "Ni", "Ni"], "cell": [[7.378801, 0.0, 0.0], [0.0, 7.378801, 0.0], [0.0, 0.0, 19.057389]], "positions": [[3.076079, 4.938819, 14.38507], [4.306469, 1.295214, 15.425422], [3.0765, 3.275327, 15.936429], [4.305964, 5.408356, 16.409772], [3.075138, 7.405773, 17.048787], [4.306481, 2.080774, 17.677809], [3.07642, 4.165123, 18.187364], [4.304799, 6.200011, 18.778454], [0.615587, 0.847318, 0.320415], [1.845874, 2.938679, 0.868815], [0.616176, 4.986249, 1.454021], [1.845874, 7.002509, 2.068029], [0.613882, 1.699782, 2.569133], [1.845874, 3.775293, 3.168782], [0.618715, 5.764358, 3.85956], [1.845874, 0.519806, 4.324074], [1.845874, 6.931222, 13.927985], [3.076569, 1.655367, 13.387009], [1.845874, 3.655838, 12.766552], [3.075658, 5.715135, 12.158194], [1.845874, 0.400706, 11.644841], [3.077187, 2.436978, 11.034865], [1.845874, 4.464959, 10.446264], [3.07715, 6.536385, 9.906256], [1.845874, 1.191617, 9.337584], [3.089872, 3.245904, 8.702219], [1.845874, 5.293104, 8.176871], [3.122354, -0.084411, 7.633829], [1.845874, 1.900869, 6.813783], [3.088093, 4.187713, 6.389099], [1.845874, 6.197454, 5.91632], [3.125868, 2.560343, 4.763948], [5.535275, 4.942869, 14.380698], [6.764081, 1.295214, 15.425422], [5.535275, 3.276572, 15.932212], [6.764586, 5.408356, 16.409772], [5.535275, 7.406492, 17.052525], [6.764069, 2.080774, 17.677809], [5.535275, 4.16653, 18.184304], [6.765751, 6.200011, 18.778454], [3.076162, 0.847318, 0.320415], [4.30776, 2.938018, 0.869167], [3.075573, 4.986249, 1.454021], [4.303469, 7.006089, 2.079961], [3.077867, 1.699782, 2.569133], [4.316784, 3.787892, 3.158673], [3.073033, 5.764358, 3.85956], [4.300682, 0.505984, 4.373368], [4.305401, 6.932713, 13.920096], [5.535275, 1.653956, 13.382975], [4.306575, 3.656633, 12.766513], [5.535275, 5.720001, 12.147609], [4.305435, 0.405116, 11.628667], [5.535275, 2.43595, 11.028988], [4.309973, 4.470347, 10.449068], [5.535275, 6.554555, 9.884403], [4.303313, 1.214755, 9.292486], [5.535275, 3.231143, 8.68314], [4.317272, 5.293115, 8.180286], [5.535275, -0.007755, 7.57224], [4.356843, 1.990849, 6.867637], [5.535275, 4.143839, 6.412262], [4.315794, 6.156171, 5.906706], [5.535275, 2.51765, 4.8112], [0.615669, 4.938819, 14.38507], [1.845874, 1.297916, 15.426058], [0.615249, 3.275327, 15.936429], [1.845874, 5.405853, 16.411255], [0.616611, 7.405773, 17.048787], [1.845874, 2.081658, 17.677256], [0.615328, 4.165123, 18.187364], [1.845874, 6.197499, 18.778266], [5.535275, 0.847794, 0.329061], [6.76279, 2.938018, 0.869167], [5.535275, 4.991291, 1.448139], [6.767081, 7.006089, 2.079961], [5.535275, 1.69774, 2.588454], [6.753766, 3.787892, 3.158673], [5.535275, 5.773517, 3.84628], [6.769868, 0.505984, 4.373368], [6.765148, 6.932713, 13.920096], [0.61518, 1.655367, 13.387009], [6.763974, 3.656633, 12.766513], [0.616091, 5.715135, 12.158194], [6.765115, 0.405116, 11.628667], [0.614561, 2.436978, 11.034865], [6.760577, 4.470347, 10.449068], [0.614599, 6.536385, 9.906256], [6.767237, 1.214755, 9.292486], [0.601877, 3.245904, 8.702219], [6.753278, 5.293115, 8.180286], [0.569395, -0.084411, 7.633829], [6.713706, 1.990849, 6.867637], [0.603655, 4.187713, 6.389099], [6.754756, 6.156171, 5.906706], [0.565881, 2.560343, 4.763948]]}, "relaxed_by_dft_angstrom": {"symbols": ["Ni", "Ni", "Ni", "Ni", "Ni", "Ni", "Ni", "Ni", "Ni", "Ni", "Ni", "Ni", "Ni", "Ni", "Ni", "Ni", "Ni", "Ni", "Ni", "Ni", "Ni", "Ni", "Ni", "Ni", "Ni", "Ni", "Ni", "Ni", "Ag", "Ni", "Ni", "Ni", "Ni", "Ni", "Ni", "Ni", "Ni", "Ni", "Ni", "Ni", "Ni", "Ni", "Ni", "Ni", "Ni", "Ni", "Ni", "Ni", "Ni", "Ni", "Ni", "Ni", "Ni", "Ni", "Ni", "Ni", "Ni", "Ni", "Ni", "Ni", "Ni", "Ni", "Ni", "Ni", "Ni", "Ni", "Ni", "Ni", "Ni", "Ni", "Ni", "Ni", "Ni", "Ni", "Ni", "Ni", "Ni", "Ni", "Ni", "Ni", "Ni", "Ni", "Ni", "Ni", "Ni", "Ni", "Ni", "Ni", "Ni", "Ni", "Ni", "Ni", "Ni", "Ni", "Ni", "Ni"], "cell": [[7.378801, 0.0, 0.0], [0.0, 7.378801, 0.0], [0.0, 0.0, 19.057389]], "positions": [[3.075849, 4.940207, 14.386139], [4.306722, 1.294324, 15.42576], [3.076051, 3.275056, 15.933968], [4.305834, 5.407507, 16.411487], [3.075235, 7.4064, 17.049883], [4.306445, 2.082613, 17.677345], [3.076257, 4.16472, 18.188333], [4.304941, 6.199566, 18.779651], [0.615288, 0.848683, 0.320186], [1.845874, 2.939275, 0.871653], [0.616204, 4.985338, 1.456757], [1.845874, 7.003443, 2.067293], [0.614286, 1.69986, 2.570678], [1.845874, 3.778009, 3.174562], [0.618562, 5.769284, 3.857065], [1.845874, 0.519298, 4.327484], [1.845874, 6.930334, 13.92255], [3.076453, 1.656003, 13.387382], [1.845874, 3.657378, 12.765945], [3.075937, 5.714661, 12.156038], [1.845874, 0.400914, 11.643447], [3.077074, 2.437051, 11.036067], [1.845874, 4.466938, 10.445307], [3.076888, 6.537928, 9.903277], [1.845874, 1.192622, 9.338125], [3.089671, 3.247438, 8.704187], [1.845874, 5.291267, 8.174379], [3.12457, -0.085347, 7.628912], [1.845874, 1.897215, 6.811712], [3.09171, 4.186854, 6.380126], [1.845874, 6.187747, 5.916363], [3.123099, 2.555967, 4.766037], [5.535275, 4.945197, 14.382961], [6.763828, 1.294324, 15.42576], [5.535275, 3.277324, 15.930655], [6.764716, 5.407507, 16.411487], [5.535275, 7.406914, 17.053829], [6.764105, 2.082613, 17.677345], [5.535275, 4.166746, 18.186235], [6.765609, 6.199566, 18.779651], [3.07646, 0.848683, 0.320186], [4.307609, 2.938577, 0.870781], [3.075545, 4.985338, 1.456757], [4.304275, 7.006666, 2.077925], [3.077463, 1.69986, 2.570678], [4.315417, 3.786399, 3.16444], [3.073187, 5.769284, 3.857065], [4.303559, 0.506878, 4.368851], [4.304851, 6.932487, 13.917559], [5.535275, 1.653951, 13.38375], [4.306704, 3.657605, 12.768006], [5.535275, 5.718589, 12.147886], [4.30503, 0.405279, 11.62947], [5.535275, 2.434806, 11.030341], [4.309845, 4.470114, 10.448418], [5.535275, 6.555657, 9.886514], [4.30256, 1.214464, 9.291122], [5.535275, 3.233147, 8.687999], [4.3162, 5.293376, 8.179282], [5.535275, -0.011464, 7.573776], [4.365297, 1.992449, 6.869148], [5.535275, 4.144884, 6.412468], [4.314396, 6.15515, 5.905546], [5.535275, 2.516834, 4.814487], [0.615899, 4.940207, 14.386139], [1.845874, 1.294736, 15.426648], [0.615697, 3.275056, 15.933968], [1.845874, 5.405713, 16.412172], [0.616514, 7.4064, 17.049883], [1.845874, 2.08293, 17.677717], [0.615491, 4.16472, 18.188333], [1.845874, 6.197201, 18.77992], [5.535275, 0.848934, 0.326694], [6.762941, 2.938577, 0.870781], [5.535275, 4.988599, 1.453229], [6.766275, 7.006666, 2.077925], [5.535275, 1.698847, 2.586186], [6.755133, 3.786399, 3.16444], [5.535275, 5.772425, 3.845852], [6.766991, 0.506878, 4.368851], [6.765699, 6.932487, 13.917559], [0.615296, 1.656003, 13.387382], [6.763846, 3.657605, 12.768006], [0.615812, 5.714661, 12.156038], [6.76552, 0.405279, 11.62947], [0.614674, 2.437051, 11.036067], [6.760705, 4.470114, 10.448418], [0.61486, 6.537928, 9.903277], [6.767989, 1.214464, 9.291122], [0.602077, 3.247438, 8.704187], [6.75435, 5.293376, 8.179282], [0.567178, -0.085347, 7.628912], [6.705253, 1.992449, 6.869148], [0.600038, 4.186854, 6.380126], [6.756153, 6.15515, 5.905546], [0.56865, 2.555967, 4.766037]]}}, {"cell": "Σ9(221) tilt boundary with one Ag", "site": "in place of one Ni, 0.1 Å from site 4, with like sites only 2.46 Å apart, 11 neighbours at 2.48–2.64 Å and the next at 3.30", "energy_from_the_grain_eV": -0.205, "dft_version": "0.2.0", "k_mesh": [5, 5, 2], "energy_eV": -562896.048528762, "stress_GPa": [[-0.1513, -0.0, -0.0], [-0.0, -1.9073, -0.0236], [-0.0, -0.0236, -1.3955]], "total_site_moment_bohr_magnetons": 75.01, "start_made_by": "relaxation in the learned potential PET-OMat", "start_angstrom": {"symbols": ["Ni", "Ni", "Ni", "Ni", "Ni", "Ni", "Ni", "Ni", "Ni", "Ni", "Ni", "Ni", "Ni", "Ni", "Ni", "Ni", "Ni", "Ni", "Ni", "Ni", "Ni", "Ni", "Ni", "Ni", "Ni", "Ni", "Ni", "Ni", "Ni", "Ni", "Ni", "Ni", "Ni", "Ni", "Ni", "Ni", "Ni", "Ni", "Ni", "Ni", "Ni", "Ni", "Ni", "Ni", "Ni", "Ni", "Ni", "Ni", "Ni", "Ni", "Ni", "Ni", "Ni", "Ni", "Ni", "Ni", "Ni", "Ni", "Ni", "Ag", "Ni", "Ni", "Ni", "Ni", "Ni", "Ni", "Ni", "Ni", "Ni", "Ni", "Ni", "Ni", "Ni", "Ni", "Ni", "Ni", "Ni", "Ni", "Ni", "Ni", "Ni", "Ni", "Ni", "Ni", "Ni", "Ni", "Ni", "Ni", "Ni", "Ni", "Ni", "Ni", "Ni", "Ni", "Ni", "Ni"], "cell": [[7.378801, 0.0, 0.0], [0.0, 7.378801, 0.0], [0.0, 0.0, 19.057389]], "positions": [[3.075213, 4.971731, 14.388017], [4.306022, 1.283194, 15.435875], [3.075421, 3.269174, 15.920199], [4.305397, 5.38352, 16.42981], [3.07617, 7.385901, 17.059757], [4.305744, 2.068638, 17.680355], [3.075969, 4.136192, 18.198736], [4.305836, 6.170368, 18.792659], [0.61549, 0.830554, 0.323646], [1.845874, 2.903546, 0.888056], [0.615438, 4.940066, 1.469057], [1.845874, 6.985086, 2.05393], [0.614218, 1.665228, 2.599836], [1.845874, 3.719775, 3.209279], [0.628236, 5.740186, 3.792031], [1.845874, 0.459303, 4.355436], [1.845874, 6.957479, 13.897143], [3.074809, 1.689007, 13.395066], [1.845874, 3.694576, 12.763226], [3.077088, 5.755378, 12.142182], [1.845874, 0.440591, 11.615759], [3.070766, 2.477404, 11.038085], [1.845874, 4.521765, 10.442838], [3.080484, 6.590688, 9.863085], [1.845874, 1.243479, 9.277072], [3.062156, 3.280473, 8.71298], [1.845874, 5.354523, 8.162897], [3.029158, 0.021561, 7.512134], [1.845874, 2.032142, 6.904757], [3.046804, 4.128387, 6.41998], [1.845874, 6.104112, 5.868197], [3.073517, 2.450016, 4.848815], [5.535275, 4.969905, 14.390544], [6.764527, 1.283194, 15.435875], [5.535275, 3.270273, 15.924942], [6.765153, 5.38352, 16.42981], [5.535275, 7.386549, 17.061428], [6.764806, 2.068638, 17.680355], [5.535275, 4.137383, 18.202259], [6.764713, 6.170368, 18.792659], [3.076258, 0.830554, 0.323646], [4.30644, 2.905061, 0.892615], [3.07631, 4.940066, 1.469057], [4.306091, 6.983348, 2.061959], [3.077531, 1.665228, 2.599836], [4.306645, 3.723868, 3.220858], [3.063513, 5.740186, 3.792031], [4.304256, 0.452574, 4.369053], [4.304832, 6.957637, 13.904656], [5.535275, 1.687566, 13.394386], [4.305015, 3.691439, 12.768002], [5.535275, 5.749431, 12.152494], [4.304974, 0.441514, 11.62372], [5.535275, 2.474926, 11.035768], [4.305157, 4.511679, 10.443373], [5.535275, 6.577773, 9.890539], [4.284641, 1.260675, 9.311179], [5.535275, 3.274202, 8.708489], [4.284063, 5.314485, 8.161677], [5.535275, 0.061862, 7.402142], [4.25843, 2.141799, 6.923802], [5.535275, 4.145961, 6.418801], [4.252168, 6.023014, 5.813894], [5.535275, 2.442496, 4.870776], [0.616536, 4.971731, 14.388017], [1.845874, 1.279463, 15.434358], [0.616328, 3.269174, 15.920199], [1.845874, 5.383591, 16.427985], [0.615579, 7.385901, 17.059757], [1.845874, 2.06781, 17.677441], [0.61578, 4.136192, 18.198736], [1.845874, 6.169323, 18.789694], [5.535275, 0.831356, 0.329033], [6.764109, 2.905061, 0.892615], [5.535275, 4.941606, 1.474649], [6.764458, 6.983348, 2.061959], [5.535275, 1.666409, 2.610769], [6.763905, 3.723868, 3.220858], [5.535275, 5.739751, 3.808498], [6.766293, 0.452574, 4.369053], [6.765717, 6.957637, 13.904656], [0.616939, 1.689007, 13.395066], [6.765535, 3.691439, 12.768002], [0.614661, 5.755378, 12.142182], [6.765576, 0.441514, 11.62372], [0.620982, 2.477404, 11.038085], [6.765393, 4.511679, 10.443373], [0.611264, 6.590688, 9.863085], [6.785909, 1.260675, 9.311179], [0.629592, 3.280473, 8.71298], [6.786487, 5.314485, 8.161677], [0.66259, 0.021561, 7.512134], [6.81212, 2.141799, 6.923802], [0.644945, 4.128387, 6.41998], [6.818381, 6.023014, 5.813894], [0.618231, 2.450016, 4.848815]]}, "relaxed_by_dft_angstrom": {"symbols": ["Ni", "Ni", "Ni", "Ni", "Ni", "Ni", "Ni", "Ni", "Ni", "Ni", "Ni", "Ni", "Ni", "Ni", "Ni", "Ni", "Ni", "Ni", "Ni", "Ni", "Ni", "Ni", "Ni", "Ni", "Ni", "Ni", "Ni", "Ni", "Ni", "Ni", "Ni", "Ni", "Ni", "Ni", "Ni", "Ni", "Ni", "Ni", "Ni", "Ni", "Ni", "Ni", "Ni", "Ni", "Ni", "Ni", "Ni", "Ni", "Ni", "Ni", "Ni", "Ni", "Ni", "Ni", "Ni", "Ni", "Ni", "Ni", "Ni", "Ag", "Ni", "Ni", "Ni", "Ni", "Ni", "Ni", "Ni", "Ni", "Ni", "Ni", "Ni", "Ni", "Ni", "Ni", "Ni", "Ni", "Ni", "Ni", "Ni", "Ni", "Ni", "Ni", "Ni", "Ni", "Ni", "Ni", "Ni", "Ni", "Ni", "Ni", "Ni", "Ni", "Ni", "Ni", "Ni", "Ni"], "cell": [[7.378801, 0.0, 0.0], [0.0, 7.378801, 0.0], [0.0, 0.0, 19.057389]], "positions": [[3.074181, 4.970618, 14.388041], [4.305931, 1.280507, 15.436702], [3.075707, 3.267232, 15.918882], [4.305352, 5.382622, 16.428299], [3.076015, 7.384693, 17.061261], [4.305827, 2.068205, 17.680082], [3.075693, 4.136273, 18.197873], [4.305829, 6.167964, 18.792459], [0.615719, 0.828683, 0.323538], [1.845874, 2.904685, 0.887897], [0.615608, 4.939161, 1.471936], [1.845874, 6.980918, 2.058548], [0.614541, 1.665558, 2.59649], [1.845874, 3.718304, 3.21232], [0.62552, 5.736495, 3.799504], [1.845874, 0.459465, 4.349204], [1.845874, 6.95638, 13.899207], [3.075089, 1.689033, 13.396922], [1.845874, 3.692962, 12.761351], [3.077307, 5.754643, 12.143215], [1.845874, 0.440505, 11.618983], [3.071409, 2.477045, 11.037762], [1.845874, 4.521986, 10.443999], [3.080742, 6.592027, 9.865569], [1.845874, 1.248912, 9.279931], [3.062549, 3.283389, 8.709849], [1.845874, 5.353652, 8.164545], [3.021034, 0.022425, 7.521498], [1.845874, 2.033864, 6.90453], [3.046991, 4.132943, 6.414272], [1.845874, 6.113361, 5.872283], [3.07442, 2.444906, 4.849947], [5.535275, 4.969037, 14.389666], [6.764619, 1.280507, 15.436702], [5.535275, 3.267574, 15.921833], [6.765197, 5.382622, 16.428299], [5.535275, 7.385165, 17.062608], [6.764722, 2.068205, 17.680082], [5.535275, 4.137536, 18.199984], [6.764721, 6.167964, 18.792459], [3.076029, 0.828683, 0.323538], [4.306342, 2.906074, 0.890527], [3.07614, 4.939161, 1.471936], [4.306134, 6.979647, 2.061641], [3.077207, 1.665558, 2.59649], [4.30618, 3.72011, 3.220786], [3.066229, 5.736495, 3.799504], [4.304337, 0.451436, 4.356331], [4.305058, 6.955845, 13.904754], [5.535275, 1.686526, 13.394962], [4.304948, 3.691422, 12.768926], [5.535275, 5.748957, 12.151751], [4.305452, 0.442639, 11.624805], [5.535275, 2.476961, 11.037067], [4.305158, 4.510785, 10.442015], [5.535275, 6.578198, 9.892922], [4.283369, 1.264029, 9.313861], [5.535275, 3.275023, 8.704432], [4.284843, 5.31427, 8.163188], [5.535275, 0.071432, 7.399646], [4.255787, 2.147041, 6.919033], [5.535275, 4.153199, 6.408365], [4.248697, 6.033618, 5.817428], [5.535275, 2.439888, 4.868802], [0.617567, 4.970618, 14.388041], [1.845874, 1.278371, 15.435426], [0.616041, 3.267232, 15.918882], [1.845874, 5.382448, 16.427242], [0.615734, 7.384693, 17.061261], [1.845874, 2.067565, 17.678437], [0.616056, 4.136273, 18.197873], [1.845874, 6.167961, 18.79132], [5.535275, 0.829455, 0.328136], [6.764208, 2.906074, 0.890527], [5.535275, 4.940198, 1.476581], [6.764416, 6.979647, 2.061641], [5.535275, 1.666077, 2.605614], [6.764369, 3.72011, 3.220786], [5.535275, 5.734286, 3.815385], [6.766213, 0.451436, 4.356331], [6.765492, 6.955845, 13.904754], [0.61666, 1.689033, 13.396922], [6.765601, 3.691422, 12.768926], [0.614441, 5.754643, 12.143215], [6.765098, 0.442639, 11.624805], [0.620339, 2.477045, 11.037762], [6.765392, 4.510785, 10.442015], [0.611006, 6.592027, 9.865569], [6.787181, 1.264029, 9.313861], [0.629199, 3.283389, 8.709849], [6.785706, 5.31427, 8.163188], [0.670715, 0.022425, 7.521498], [6.814763, 2.147041, 6.919033], [0.644757, 4.132943, 6.414272], [6.821853, 6.033618, 5.817428], [0.617328, 2.444906, 4.849947]]}}, {"cell": "clean Σ5(100) twist boundary", "dft_version": "0.2.0", "k_mesh": [4, 4, 2], "energy_eV": -584519.1276178955, "stress_GPa": [[1.8382, 0.0, -0.0], [0.0, 1.8382, -0.0], [-0.0, -0.0, 0.2944]], "total_site_moment_bohr_magnetons": 81.76, "start_made_by": "relaxation in the learned potential PET-OMat", "start_angstrom": {"symbols": ["Ni", "Ni", "Ni", "Ni", "Ni", "Ni", "Ni", "Ni", "Ni", "Ni", "Ni", "Ni", "Ni", "Ni", "Ni", "Ni", "Ni", "Ni", "Ni", "Ni", "Ni", "Ni", "Ni", "Ni", "Ni", "Ni", "Ni", "Ni", "Ni", "Ni", "Ni", "Ni", "Ni", "Ni", "Ni", "Ni", "Ni", "Ni", "Ni", "Ni", "Ni", "Ni", "Ni", "Ni", "Ni", "Ni", "Ni", "Ni", "Ni", "Ni", "Ni", "Ni", "Ni", "Ni", "Ni", "Ni", "Ni", "Ni", "Ni", "Ni", "Ni", "Ni", "Ni", "Ni", "Ni", "Ni", "Ni", "Ni", "Ni", "Ni", "Ni", "Ni", "Ni", "Ni", "Ni", "Ni", "Ni", "Ni", "Ni", "Ni", "Ni", "Ni", "Ni", "Ni", "Ni", "Ni", "Ni", "Ni", "Ni", "Ni", "Ni", "Ni", "Ni", "Ni", "Ni", "Ni", "Ni", "Ni", "Ni", "Ni"], "cell": [[7.378801, -2.4596, 0.0], [2.4596, 7.378801, 0.0], [0.0, 0.0, 17.910358]], "positions": [[7.440753, 2.481685, 14.490384], [2.401467, 2.464454, 14.490384], [2.470125, 4.872627, 14.490384], [4.92111, 2.47307, 14.270208], [7.372094, 0.073512, 14.490384], [8.627154, 3.716359, 16.165516], [3.704799, 3.686226, 16.165516], [6.13742, 1.259913, 16.165516], [1.215066, 1.22978, 16.165516], [8.61051, 1.243269, 16.227133], [7.38071, -2.446131, 0.010575], [7.368825, 0.003515, 0.010575], [7.370756, 2.484954, 0.010575], [2.471463, 2.461185, 0.010575], [2.473394, 4.942624, 0.010575], [1.215066, 1.22978, 1.765991], [8.61051, 1.243269, 1.704374], [8.627154, 3.716359, 1.765991], [3.704799, 3.686226, 1.765991], [6.13742, 1.259913, 1.765991], [2.401467, 2.464454, 3.441123], [2.470125, 4.872627, 3.441123], [7.38071, -2.446131, 3.661299], [7.372094, 0.073512, 3.441123], [7.440753, 2.481685, 3.441123], [2.750388, 5.713415, 12.396301], [7.091832, -0.767276, 12.396301], [6.599965, 2.761948, 12.396301], [8.61051, 1.243269, 12.616478], [3.242254, 2.184191, 12.396301], [6.909568, 1.00253, 10.72117], [1.472448, 2.001927, 10.72117], [8.369771, 2.944212, 10.72117], [2.932652, 3.943609, 10.72117], [7.38071, -2.446131, 10.659552], [8.61051, 1.243269, 8.965753], [3.184296, 2.223574, 8.965753], [2.711005, 5.655456, 8.965753], [7.131214, -0.709317, 8.965753], [6.657924, 2.722565, 8.965753], [2.932652, 3.943609, 7.210337], [4.92111, 2.47307, 7.271954], [6.909568, 1.00253, 7.210337], [1.472448, 2.001927, 7.210337], [8.369771, 2.944212, 7.210337], [7.091832, -0.767276, 5.535205], [6.599965, 2.761948, 5.535205], [8.61051, 1.243269, 5.315029], [3.242254, 2.184191, 5.535205], [2.750388, 5.713415, 5.535205], [2.521552, 0.022085, 14.490384], [7.320667, 4.924054, 14.490384], [4.929725, -0.046574, 14.490384], [7.38071, -2.446131, 14.270208], [4.912494, 4.992713, 14.490384], [3.707953, 1.256759, 16.165516], [6.164399, -1.232974, 16.165516], [3.67782, 6.179113, 16.165516], [6.134266, 3.68938, 16.165516], [3.69131, -1.216331, 16.227133], [4.92111, 2.47307, 0.010575], [4.909225, 4.922716, 0.010575], [2.451556, 0.025354, 0.010575], [7.390664, 4.920785, 0.010575], [4.932995, 0.023423, 0.010575], [6.134266, 3.68938, 1.765991], [3.69131, -1.216331, 1.704374], [3.707953, 1.256759, 1.765991], [6.164399, -1.232974, 1.765991], [3.67782, 6.179113, 1.765991], [7.320667, 4.924054, 3.441123], [4.929725, -0.046574, 3.441123], [4.92111, 2.47307, 3.661299], [4.912494, 4.992713, 3.441123], [2.521552, 0.022085, 3.441123], [5.209988, 0.794214, 12.396301], [4.632232, 4.151925, 12.396301], [1.680764, 0.302347, 12.396301], [3.69131, -1.216331, 12.616478], [8.161455, 4.643792, 12.396301], [4.449968, 5.921731, 10.72117], [6.391649, 4.461528, 10.72117], [3.450571, 0.484611, 10.72117], [5.392252, -0.975592, 10.72117], [4.92111, 2.47307, 10.659552], [3.69131, -1.216331, 8.965753], [8.103496, 4.683174, 8.965753], [5.170605, 0.736255, 8.965753], [4.671614, 4.209884, 8.965753], [1.738723, 0.262965, 8.965753], [5.392252, -0.975592, 7.210337], [7.38071, -2.446131, 7.271954], [4.449968, 5.921731, 7.210337], [6.391649, 4.461528, 7.210337], [3.450571, 0.484611, 7.210337], [4.632232, 4.151925, 5.535205], [1.680764, 0.302347, 5.535205], [3.69131, -1.216331, 5.315029], [8.161455, 4.643792, 5.535205], [5.209988, 0.794214, 5.535205]]}, "relaxed_by_dft_angstrom": {"symbols": ["Ni", "Ni", "Ni", "Ni", "Ni", "Ni", "Ni", "Ni", "Ni", "Ni", "Ni", "Ni", "Ni", "Ni", "Ni", "Ni", "Ni", "Ni", "Ni", "Ni", "Ni", "Ni", "Ni", "Ni", "Ni", "Ni", "Ni", "Ni", "Ni", "Ni", "Ni", "Ni", "Ni", "Ni", "Ni", "Ni", "Ni", "Ni", "Ni", "Ni", "Ni", "Ni", "Ni", "Ni", "Ni", "Ni", "Ni", "Ni", "Ni", "Ni", "Ni", "Ni", "Ni", "Ni", "Ni", "Ni", "Ni", "Ni", "Ni", "Ni", "Ni", "Ni", "Ni", "Ni", "Ni", "Ni", "Ni", "Ni", "Ni", "Ni", "Ni", "Ni", "Ni", "Ni", "Ni", "Ni", "Ni", "Ni", "Ni", "Ni", "Ni", "Ni", "Ni", "Ni", "Ni", "Ni", "Ni", "Ni", "Ni", "Ni", "Ni", "Ni", "Ni", "Ni", "Ni", "Ni", "Ni", "Ni", "Ni", "Ni"], "cell": [[7.378801, -2.4596, 0.0], [2.4596, 7.378801, 0.0], [0.0, 0.0, 17.910358]], "positions": [[7.438631, 2.476388, 14.48722], [2.403589, 2.469751, 14.48722], [2.464828, 4.874749, 14.48722], [4.92111, 2.47307, 14.270593], [7.377391, 0.07139, 14.48722], [8.626785, 3.713868, 16.164908], [3.702307, 3.686595, 16.164908], [6.139912, 1.259544, 16.164908], [1.215434, 1.232271, 16.164908], [8.61051, 1.24327, 16.226609], [7.38071, -2.446131, 0.010574], [7.368129, 0.004478, 0.010574], [7.371718, 2.485651, 0.010574], [2.470501, 2.460488, 0.010574], [2.474091, 4.941661, 0.010574], [1.215434, 1.232271, 1.766598], [8.61051, 1.24327, 1.704898], [8.626785, 3.713868, 1.766598], [3.702307, 3.686595, 1.766598], [6.139912, 1.259544, 1.766598], [2.403589, 2.469751, 3.444287], [2.464828, 4.874749, 3.444287], [7.38071, -2.446131, 3.660914], [7.377391, 0.07139, 3.444287], [7.438631, 2.476388, 3.444287], [2.744877, 5.714895, 12.399466], [7.097343, -0.768756, 12.399466], [6.598485, 2.756437, 12.399466], [8.61051, 1.24327, 12.616093], [3.243735, 2.189702, 12.399466], [6.907353, 1.003731, 10.721777], [1.471248, 1.999712, 10.721777], [8.370971, 2.946427, 10.721777], [2.934866, 3.942408, 10.721777], [7.38071, -2.446131, 10.660077], [8.61051, 1.24327, 8.965753], [3.184647, 2.222439, 8.965753], [2.71214, 5.655807, 8.965753], [7.13008, -0.709668, 8.965753], [6.657572, 2.7237, 8.965753], [2.934866, 3.942408, 7.209729], [4.92111, 2.47307, 7.27143], [6.907353, 1.003731, 7.209729], [1.471248, 1.999712, 7.209729], [8.370971, 2.946427, 7.209729], [7.097343, -0.768756, 5.532041], [6.598485, 2.756437, 5.532041], [8.61051, 1.24327, 5.315414], [3.243735, 2.189702, 5.532041], [2.744877, 5.714895, 5.532041], [2.51943, 0.016788, 14.48722], [7.322789, 4.929351, 14.48722], [4.924429, -0.044452, 14.48722], [7.38071, -2.446131, 14.270593], [4.917791, 4.990591, 14.48722], [3.707585, 1.254267, 16.164908], [6.161908, -1.232606, 16.164908], [3.680312, 6.178745, 16.164908], [6.134635, 3.691872, 16.164908], [3.69131, -1.216331, 16.226609], [4.92111, 2.47307, 0.010574], [4.908528, 4.923678, 0.010574], [2.452518, 0.026051, 0.010574], [7.389702, 4.920088, 0.010574], [4.933691, 0.022461, 0.010574], [6.134635, 3.691872, 1.766598], [3.69131, -1.216331, 1.704898], [3.707585, 1.254267, 1.766598], [6.161908, -1.232606, 1.766598], [3.680312, 6.178745, 1.766598], [7.322789, 4.929351, 3.444287], [4.924429, -0.044452, 3.444287], [4.92111, 2.47307, 3.660914], [4.917791, 4.990591, 3.444287], [2.51943, 0.016788, 3.444287], [5.204477, 0.795695, 12.399466], [4.637742, 4.150444, 12.399466], [1.679284, 0.296837, 12.399466], [3.69131, -1.216331, 12.616093], [8.162935, 4.649302, 12.399466], [4.447753, 5.922931, 10.721777], [6.390448, 4.459313, 10.721777], [3.451771, 0.486826, 10.721777], [5.394467, -0.976792, 10.721777], [4.92111, 2.47307, 10.660077], [3.69131, -1.216331, 8.965753], [8.103848, 4.68204, 8.965753], [5.17174, 0.736607, 8.965753], [4.670479, 4.209532, 8.965753], [1.738372, 0.264099, 8.965753], [5.394467, -0.976792, 7.209729], [7.38071, -2.446131, 7.27143], [4.447753, 5.922931, 7.209729], [6.390448, 4.459313, 7.209729], [3.451771, 0.486826, 7.209729], [4.637742, 4.150444, 5.532041], [1.679284, 0.296837, 5.532041], [3.69131, -1.216331, 5.315414], [8.162935, 4.649302, 5.532041], [5.204477, 0.795695, 5.532041]]}}, {"cell": "Σ5(100) twist boundary with one Ag", "site": "in place of one Ni, 0.0 Å from site 2, 12 neighbours at 2.59–2.63 Å and the next at 3.42", "energy_from_the_grain_eV": -0.774, "dft_version": "0.2.0", "k_mesh": [4, 4, 2], "energy_eV": -586277.2306603555, "stress_GPa": [[0.7411, -0.0, -0.0], [-0.0, 0.7411, 0.0], [-0.0, 0.0, -0.8365]], "total_site_moment_bohr_magnetons": 80.46, "start_made_by": "relaxation in the learned potential PET-OMat", "start_angstrom": {"symbols": ["Ni", "Ni", "Ni", "Ag", "Ni", "Ni", "Ni", "Ni", "Ni", "Ni", "Ni", "Ni", "Ni", "Ni", "Ni", "Ni", "Ni", "Ni", "Ni", "Ni", "Ni", "Ni", "Ni", "Ni", "Ni", "Ni", "Ni", "Ni", "Ni", "Ni", "Ni", "Ni", "Ni", "Ni", "Ni", "Ni", "Ni", "Ni", "Ni", "Ni", "Ni", "Ni", "Ni", "Ni", "Ni", "Ni", "Ni", "Ni", "Ni", "Ni", "Ni", "Ni", "Ni", "Ni", "Ni", "Ni", "Ni", "Ni", "Ni", "Ni", "Ni", "Ni", "Ni", "Ni", "Ni", "Ni", "Ni", "Ni", "Ni", "Ni", "Ni", "Ni", "Ni", "Ni", "Ni", "Ni", "Ni", "Ni", "Ni", "Ni", "Ni", "Ni", "Ni", "Ni", "Ni", "Ni", "Ni", "Ni", "Ni", "Ni", "Ni", "Ni", "Ni", "Ni", "Ni", "Ni", "Ni", "Ni", "Ni", "Ni"], "cell": [[7.378801, -2.4596, 0.0], [2.4596, 7.378801, 0.0], [0.0, 0.0, 17.910358]], "positions": [[7.519959, 2.479617, 14.476654], [2.323694, 2.47346, 14.476654], [2.501237, 4.872204, 14.495908], [4.921827, 2.476538, 14.262984], [7.342416, 0.080873, 14.495908], [8.639536, 3.712638, 16.184985], [3.685564, 3.715849, 16.216184], [6.15809, 1.237228, 16.216184], [1.204117, 1.240439, 16.184985], [8.611227, 1.246738, 16.246996], [7.381427, -2.442662, 0.034078], [7.372283, 0.000754, 0.037282], [7.376491, 2.48849, 0.034634], [2.467162, 2.464586, 0.034634], [2.471372, 4.952322, 0.037282], [1.215208, 1.235494, 1.786657], [8.611227, 1.246738, 1.723074], [8.628444, 3.717582, 1.786657], [3.703254, 3.689299, 1.78189], [6.140399, 1.263777, 1.78189], [2.404671, 2.472089, 3.455581], [2.46565, 4.875587, 3.456193], [7.381427, -2.442662, 3.674265], [7.378002, 0.07749, 3.456193], [7.438983, 2.480987, 3.455581], [2.733553, 5.719467, 12.398032], [7.1101, -0.766391, 12.398032], [6.647351, 2.751371, 12.354113], [8.611227, 1.246738, 12.602224], [3.196303, 2.201706, 12.354113], [6.913837, 1.002079, 10.707891], [1.461972, 1.995154, 10.70221], [8.381682, 2.957922, 10.70221], [2.929815, 3.950997, 10.707891], [7.381427, -2.442662, 10.65241], [8.611227, 1.246738, 8.956982], [3.186728, 2.22528, 8.963853], [2.712429, 5.660939, 8.954357], [7.131225, -0.707863, 8.954357], [6.656925, 2.727797, 8.963853], [2.936674, 3.945298, 7.209803], [4.921827, 2.476538, 7.272999], [6.906979, 1.007778, 7.209803], [1.472804, 2.005103, 7.20814], [8.37085, 2.947973, 7.20814], [7.096673, -0.764904, 5.536882], [6.59785, 2.759709, 5.537219], [8.611227, 1.246738, 5.321515], [3.245804, 2.193368, 5.537219], [2.74698, 5.71798, 5.536882], [2.526161, 0.055948, 14.495908], [7.317492, 4.897128, 14.495908], [4.924906, -0.121594, 14.476654], [7.381427, -2.442662, 14.278684], [4.918748, 5.074671, 14.476654], [3.682517, 1.240275, 16.216184], [6.157925, -1.241172, 16.184985], [3.685728, 6.194248, 16.184985], [6.161137, 3.712801, 16.216184], [3.692027, -1.212862, 16.246996], [4.921827, 2.476538, 0.024628], [4.909875, 4.931203, 0.034634], [2.446042, 0.026083, 0.037282], [7.397612, 4.926993, 0.037282], [4.933778, 0.021874, 0.034634], [6.134588, 3.695111, 1.78189], [3.692027, -1.212862, 1.723074], [3.709066, 1.257966, 1.78189], [6.16287, -1.23008, 1.786657], [3.680784, 6.183157, 1.786657], [7.320875, 4.932715, 3.456193], [4.926276, -0.040618, 3.455581], [4.921827, 2.476538, 3.671059], [4.917378, 4.993694, 3.455581], [2.522778, 0.020362, 3.456193], [5.196659, 0.751015, 12.354113], [4.646994, 4.202062, 12.354113], [1.678897, 0.288266, 12.398032], [3.692027, -1.212862, 12.602224], [8.164756, 4.664811, 12.398032], [4.440444, 5.936393, 10.70221], [6.396286, 4.468549, 10.707891], [3.447367, 0.484528, 10.707891], [5.403211, -0.983317, 10.70221], [4.921827, 2.476538, 10.665261], [3.692027, -1.212862, 8.956982], [8.106229, 4.685937, 8.954357], [5.173085, 0.74144, 8.963853], [4.670568, 4.211636, 8.963853], [1.737426, 0.267139, 8.954357], [5.393261, -0.972485, 7.20814], [7.381427, -2.442662, 7.265935], [4.450393, 5.925561, 7.20814], [6.390587, 4.46169, 7.209803], [3.453065, 0.491386, 7.209803], [4.638656, 4.152561, 5.537219], [1.680384, 0.301693, 5.536882], [3.692027, -1.212862, 5.321515], [8.163269, 4.651384, 5.536882], [5.204997, 0.800516, 5.537219]]}, "relaxed_by_dft_angstrom": {"symbols": ["Ni", "Ni", "Ni", "Ag", "Ni", "Ni", "Ni", "Ni", "Ni", "Ni", "Ni", "Ni", "Ni", "Ni", "Ni", "Ni", "Ni", "Ni", "Ni", "Ni", "Ni", "Ni", "Ni", "Ni", "Ni", "Ni", "Ni", "Ni", "Ni", "Ni", "Ni", "Ni", "Ni", "Ni", "Ni", "Ni", "Ni", "Ni", "Ni", "Ni", "Ni", "Ni", "Ni", "Ni", "Ni", "Ni", "Ni", "Ni", "Ni", "Ni", "Ni", "Ni", "Ni", "Ni", "Ni", "Ni", "Ni", "Ni", "Ni", "Ni", "Ni", "Ni", "Ni", "Ni", "Ni", "Ni", "Ni", "Ni", "Ni", "Ni", "Ni", "Ni", "Ni", "Ni", "Ni", "Ni", "Ni", "Ni", "Ni", "Ni", "Ni", "Ni", "Ni", "Ni", "Ni", "Ni", "Ni", "Ni", "Ni", "Ni", "Ni", "Ni", "Ni", "Ni", "Ni", "Ni", "Ni", "Ni", "Ni", "Ni"], "cell": [[7.378801, -2.4596, 0.0], [2.4596, 7.378801, 0.0], [0.0, 0.0, 17.910358]], "positions": [[7.517113, 2.482605, 14.47626], [2.326541, 2.470471, 14.47626], [2.494667, 4.875944, 14.499501], [4.921827, 2.476538, 14.256501], [7.348986, 0.077132, 14.499501], [8.637661, 3.712092, 16.185356], [3.682778, 3.713584, 16.217981], [6.160876, 1.239492, 16.217981], [1.205993, 1.240984, 16.185356], [8.611227, 1.246738, 16.24468], [7.381427, -2.442662, 0.034734], [7.372926, 0.000926, 0.036054], [7.375537, 2.488412, 0.03485], [2.468116, 2.464665, 0.03485], [2.470727, 4.952151, 0.036054], [1.215312, 1.235166, 1.786344], [8.611227, 1.246738, 1.722474], [8.628342, 3.71791, 1.786344], [3.703288, 3.689529, 1.782136], [6.140365, 1.263547, 1.782136], [2.40402, 2.472, 3.455776], [2.465611, 4.875145, 3.4564], [7.381427, -2.442662, 3.674235], [7.378043, 0.077932, 3.4564], [7.439634, 2.481077, 3.455776], [2.741312, 5.720521, 12.401754], [7.102341, -0.767445, 12.401754], [6.652033, 2.751332, 12.347736], [8.611227, 1.246738, 12.60386], [3.19162, 2.201745, 12.347736], [6.91405, 1.001186, 10.708598], [1.461904, 1.996144, 10.703065], [8.381749, 2.956932, 10.703065], [2.929604, 3.951891, 10.708598], [7.381427, -2.442662, 10.652848], [8.611227, 1.246738, 8.95655], [3.186866, 2.225189, 8.962895], [2.712458, 5.66104, 8.955098], [7.131196, -0.707963, 8.955098], [6.656787, 2.727888, 8.962895], [2.936573, 3.94617, 7.209604], [4.921827, 2.476538, 7.273011], [6.90708, 1.006906, 7.209604], [1.472703, 2.005474, 7.207931], [8.370951, 2.947603, 7.207931], [7.096146, -0.765335, 5.53657], [6.597578, 2.760879, 5.537071], [8.611227, 1.246738, 5.321798], [3.246075, 2.192198, 5.537071], [2.747508, 5.718412, 5.53657], [2.52242, 0.049378, 14.499501], [7.321233, 4.903698, 14.499501], [4.927894, -0.118748, 14.47626], [7.381427, -2.442662, 14.277344], [4.91576, 5.071824, 14.47626], [3.684781, 1.237489, 16.217981], [6.157381, -1.239296, 16.185356], [3.686273, 6.192372, 16.185356], [6.158873, 3.715587, 16.217981], [3.692027, -1.212862, 16.24468], [4.921827, 2.476538, 0.025102], [4.909953, 4.930249, 0.03485], [2.446214, 0.025439, 0.036054], [7.397439, 4.927638, 0.036054], [4.9337, 0.022827, 0.03485], [6.134818, 3.695077, 1.782136], [3.692027, -1.212862, 1.722474], [3.708836, 1.258, 1.782136], [6.163199, -1.229977, 1.786344], [3.680455, 6.183053, 1.786344], [7.320433, 4.932754, 3.4564], [4.926365, -0.041269, 3.455776], [4.921827, 2.476538, 3.670597], [4.917288, 4.994345, 3.455776], [2.52322, 0.020322, 3.4564], [5.19662, 0.746332, 12.347736], [4.647033, 4.206745, 12.347736], [1.677843, 0.296024, 12.401754], [3.692027, -1.212862, 12.60386], [8.16581, 4.657053, 12.401754], [4.441433, 5.936461, 10.703065], [6.397179, 4.468761, 10.708598], [3.446474, 0.484315, 10.708598], [5.402221, -0.983384, 10.703065], [4.921827, 2.476538, 10.66464], [3.692027, -1.212862, 8.95655], [8.106328, 4.685907, 8.955098], [5.173176, 0.741578, 8.962895], [4.670477, 4.211499, 8.962895], [1.737325, 0.267169, 8.955098], [5.392891, -0.972586, 7.207931], [7.381427, -2.442662, 7.266099], [4.450762, 5.925662, 7.207931], [6.391459, 4.461792, 7.209604], [3.452195, 0.491285, 7.209604], [4.637486, 4.15229, 5.537071], [1.679953, 0.302219, 5.53657], [3.692027, -1.212862, 5.321798], [8.1637, 4.650857, 5.53657], [5.206167, 0.800787, 5.537071]]}}], "run_times": ["r²SCAN equation of state in the DFT code (1 atoms): 30 s on 16 vCPUs (AMD EPYC).", "vibrations with the learned potential PET-OMat (108 atoms): 71 s on 16 vCPUs (AMD EPYC).", "search for sites, and vibrations, with the learned potential PET-OMat, 4 runs (88 to 108 atoms): 80 to 332 s each on 16 vCPUs (AMD EPYC).", "r²SCAN relaxation, 4 runs (100 to 108 atoms): 260 to 718 s each on 16 vCPUs (AMD EPYC).", "search for the boundary's structure with the learned potential PET-OMat, 3 runs (88 to 100 atoms): 43 to 80 s each on 16 vCPUs (AMD EPYC, Intel Xeon).", "r²SCAN relaxation, 8 runs (88 to 96 atoms): 182 to 1,515 s each on 60 vCPUs (AMD EPYC, Intel Xeon)."]}